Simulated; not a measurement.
{"series": "Quadrupole couplings: added H atoms in amorphous Ga–Zn oxide (Ga:Zn = 5:1)", "what_changes": "the site", "about": "These values are gathered from the members' own records, and the series may have further members that aren't given here. A pair of members is compared in the methods that have both. The methods disagree on it if two put it in opposite orders, each by more than any stated margin, and it's otherwise too close to tell if one is within that margin. Signs are counted likewise. A percentage is null where the mean size is within the margin. Agreement between methods doesn't show that they're right.", "quantities": [{"quantity": "the size of ⁷¹Ga's C_Q at the nearest metal to an H on metal at charge −1, in MHz", "methods_and_checks": ["Plane-wave PAW DFT in VASP 6.6.1, with the potentials In_d, Ga_d_GW, Zn, O and H, at 450 eV, in a periodic amorphous cell of about 72 metal atoms, made self-consistent at the one k-point (¼, ¼, ¼). Each run begins with a rough one in PBEsol, which in a charged cell gives a BRMIX warning, as it starts from neutral atoms. Every run is a single point at a structure that r²SCAN relaxed in our DFT code, in a cell that a learned potential had quenched. A defect's structure is a minimum from a search about one site. It needn't be the lowest there, nor its charge the stable one. The cell has one defect for about 100 O, and a uniform background cancels any charge. Its O are matched to the perfect film's by the least movement, which also names any vacant site, and a distance from the defect is from the nearest of that site and its H. r²SCAN and LAK are meta-GGAs, and HSE06 is a screened hybrid. A quadrupole coupling, as NMR sees it, is C_Q = eQV_zz/h, where V_zz is the largest principal value in size of the electric field gradient at the nucleus, with the atoms at rest and no spin. η is that tensor's asymmetry, from 0 to 1, and near 1 the sign of C_Q means little. Q is 2.85783 for ²H, −25.58 for ¹⁷O, 772 for ¹¹⁵In, 107 for ⁷¹Ga and 122 for ⁶⁷Zn, in mb (Pyykkö, Mol. Phys. 116, 1328, 2018), the last good to 8%. The cores are frozen, so their polarisation is left out. The atoms described are any H, any hydroxyl's O, the nearest metal to any H on metal and, where electrons are trapped, the nearby metal or pair of metals whose spheres gain most s electrons in r²SCAN. Beside an H, those must also match the metals that hold the electrons in our DFT code. If that leaves no O or no metal, the most changed one is added, which is that within 4 Å whose 1s level the defect moves most, up or down. In, Ga and Zn count as bonded to O within 2.65, 2.35 and 2.5 Å, and to H within 2.45, 2.2 and 2.25, and H to O within 1.3. Against PySCF's r²SCAN with all electrons in 11 small molecules, the gradients at In, Ga and Zn were on average 10 to 12% too small with the usual potentials, and 2 to 4% with semicore ones, which free the next s and p shells. With either they were about 4% too small at O, and 3% too large at H. In four cells of amorphous InGaZnO₄, semicore potentials raised In's by 10%, Ga's by 9% and Zn's by 4%. No value here is corrected for that. In five defects' cells with the usual potentials, a cutoff of 600 eV or four k-points moved an element's in r²SCAN by under 1% on average. No larger cell was tried, and no second code has repeated a film. Against seven measured couplings of Zn, Ga and O in crystalline oxides and hydroxides, r²SCAN's median miss was 20%, which misses our bar of 15%, LAK's 20% and HSE06's 18%. r²SCAN's were 20 to 26% too small at three Ga, 43% at the one Zn, and up to 17% too large at three O. With semicore potentials, which we tried afterwards, its median miss was 18%. We found none at In or H, or in a film."], "members": [{"member": "cell 1, site 122, Ga 0 (4 O and 1 H)", "note": "Its form is of a sort that usually isn't the lowest at this charge.", "r²SCAN": 35.5, "LAK": 35.7, "HSE06": 36.5}, {"member": "cell 1, site 136, Ga 8 (5 O and 1 H)", "note": "Its form is of a sort that usually isn't the lowest at this charge.", "r²SCAN": 29.7, "LAK": 30.1, "HSE06": 30.6}, {"member": "cell 1, site 151, Ga 48 (4 O and 1 H)", "note": "Its form is of a sort that usually isn't the lowest at this charge.", "r²SCAN": 27.3, "LAK": 27.1, "HSE06": 28.2}, {"member": "cell 2, site 108, Ga 41 (3 O and 1 H)", "note": "Its form leaves a lasting rearrangement of the film. Its form is of a sort that usually isn't the lowest at this charge.", "r²SCAN": 25.1, "LAK": 24.9}, {"member": "cell 2, site 115, Ga 21 (3 O and 1 H)", "note": "Its form is of a sort that usually isn't the lowest at this charge.", "r²SCAN": 16.3, "LAK": 16.2, "HSE06": 16.4}, {"member": "cell 2, site 131, Ga 50 (4 O and 1 H)", "note": "Its form is of a sort that usually isn't the lowest at this charge.", "r²SCAN": 10.2, "LAK": 10.4, "HSE06": 10.3}, {"member": "cell 2, site 161, Ga 26 (3 O and 1 H)", "note": "Its form leaves a lasting rearrangement of the film. Its form is of a sort that usually isn't the lowest at this charge.", "r²SCAN": 13.4, "LAK": 13.1, "HSE06": 13.4}, {"member": "cell 3, site 145, Ga 59 (3 O and 1 H)", "note": "Its form is of a sort that usually isn't the lowest at this charge.", "r²SCAN": 18.9, "LAK": 18.8, "HSE06": 19.4}, {"member": "cell 3, site 147, Ga 20 (5 O and 1 H)", "note": "Its form is of a sort that usually isn't the lowest at this charge.", "r²SCAN": 16.0, "LAK": 16.2, "HSE06": 16.2}, {"member": "cell 3, site 162, Ga 52 (4 O and 1 H)", "note": "Its form leaves a lasting rearrangement of the film. Its form is of a sort that usually isn't the lowest at this charge.", "r²SCAN": 21.9, "LAK": 21.8, "HSE06": 22.4}, {"member": "cell 3, site 92, Ga 33 (4 O and 1 H)", "note": "Its form is of a sort that usually isn't the lowest at this charge.", "r²SCAN": 21.7, "LAK": 22.0, "HSE06": 22.1}, {"member": "cell 4, site 130, Ga 3 (3 O and 1 H)", "note": "Its form is of a sort that usually isn't the lowest at this charge.", "r²SCAN": 27.0, "LAK": 27.1, "HSE06": 27.8}, {"member": "cell 4, site 147, Ga 26 (4 O and 1 H)", "note": "Its form leaves a lasting rearrangement of the film. Its form is of a sort that usually isn't the lowest at this charge.", "r²SCAN": 16.4, "LAK": 16.7, "HSE06": 16.7}, {"note": "Its form leaves a lasting rearrangement of the film. Its form is of a sort that usually isn't the lowest at this charge.", "r²SCAN": 26.1, "LAK": 26.1, "HSE06": 26.7}, {"member": "cell 5, site 133, Ga 13 (3 O and 1 H)", "note": "Its form leaves a lasting rearrangement of the film. Its form is of a sort that usually isn't the lowest at this charge.", "r²SCAN": 21.3, "LAK": 21.1, "HSE06": 21.7}, {"member": "cell 5, site 145, Ga 44 (4 O and 1 H)", "note": "Its form is of a sort that usually isn't the lowest at this charge.", "r²SCAN": 29.6, "LAK": 29.7, "HSE06": 30.4}, {"member": "cell 5, site 72, Ga 19 (3 O and 1 H)", "note": "Its form is of a sort that usually isn't the lowest at this charge.", "r²SCAN": 27.9, "LAK": 27.7, "HSE06": 28.5}, {"member": "cell 5, site 85, Ga 5 (4 O and 1 H)", "note": "Its form leaves a lasting rearrangement of the film. Its form is of a sort that usually isn't the lowest at this charge.", "r²SCAN": 30.7, "LAK": 30.8, "HSE06": 31.5}, {"member": "cell 6, site 113, Ga 27 (4 O and 1 H)", "note": "Its form is of a sort that usually isn't the lowest at this charge.", "r²SCAN": 12.3, "LAK": 12.3, "HSE06": 12.6}, {"member": "cell 6, site 142, Ga 15 (3 O and 1 H)", "note": "Its form leaves a lasting rearrangement of the film. Its form is of a sort that usually isn't the lowest at this charge.", "HSE06": 32.9}, {"member": "cell 7, site 167, Ga 58 (3 O and 1 H)", "note": "Its form leaves a lasting rearrangement of the film. Its form is of a sort that usually isn't the lowest at this charge.", "r²SCAN": 24.4, "LAK": 24.3, "HSE06": 24.9}, {"member": "cell 7, site 72, Ga 0 (4 O and 1 H)", "note": "Its form is of a sort that usually isn't the lowest at this charge.", "r²SCAN": 23.4, "LAK": 23.5, "HSE06": 24.1}, {"member": "cell 7, site 93, Ga 59 (4 O and 1 H)", "note": "Its form leaves a lasting rearrangement of the film. Its form is of a sort that usually isn't the lowest at this charge.", "r²SCAN": 23.8, "LAK": 23.7, "HSE06": 24.4}, {"member": "cell 8, site 133, Ga 51 (4 O and 1 H)", "note": "Its form is of a sort that usually isn't the lowest at this charge.", "r²SCAN": 16.6, "LAK": 16.7, "HSE06": 17.0}, {"member": "cell 8, site 146, Ga 47 (3 O and 1 H)", "note": "Its form is of a sort that usually isn't the lowest at this charge.", "r²SCAN": 26.3, "LAK": 26.2, "HSE06": 26.9}, {"member": "cell 8, site 161, Ga 58 (3 O and 1 H)", "note": "Its form is of a sort that usually isn't the lowest at this charge.", "r²SCAN": 5.2, "LAK": 5.0, "HSE06": 5.2}]}, {"quantity": "the size of ⁷¹Ga's C_Q at a metal with a share of the trapped electrons at charge −1 (with two electrons trapped on metals), in MHz", "methods_and_checks": ["Plane-wave PAW DFT in VASP 6.6.1, with the potentials In_d, Ga_d_GW, Zn, O and H, at 450 eV, in a periodic amorphous cell of about 72 metal atoms, made self-consistent at the one k-point (¼, ¼, ¼). Each run begins with a rough one in PBEsol, which in a charged cell gives a BRMIX warning, as it starts from neutral atoms. Every run is a single point at a structure that r²SCAN relaxed in our DFT code, in a cell that a learned potential had quenched. A defect's structure is a minimum from a search about one site. It needn't be the lowest there, nor its charge the stable one. The cell has one defect for about 100 O, and a uniform background cancels any charge. Its O are matched to the perfect film's by the least movement, which also names any vacant site, and a distance from the defect is from the nearest of that site and its H. r²SCAN and LAK are meta-GGAs, and HSE06 is a screened hybrid. A quadrupole coupling, as NMR sees it, is C_Q = eQV_zz/h, where V_zz is the largest principal value in size of the electric field gradient at the nucleus, with the atoms at rest and no spin. η is that tensor's asymmetry, from 0 to 1, and near 1 the sign of C_Q means little. Q is 2.85783 for ²H, −25.58 for ¹⁷O, 772 for ¹¹⁵In, 107 for ⁷¹Ga and 122 for ⁶⁷Zn, in mb (Pyykkö, Mol. Phys. 116, 1328, 2018), the last good to 8%. The cores are frozen, so their polarisation is left out. The atoms described are any H, any hydroxyl's O, the nearest metal to any H on metal and, where electrons are trapped, the nearby metal or pair of metals whose spheres gain most s electrons in r²SCAN. Beside an H, those must also match the metals that hold the electrons in our DFT code. If that leaves no O or no metal, the most changed one is added, which is that within 4 Å whose 1s level the defect moves most, up or down. In, Ga and Zn count as bonded to O within 2.65, 2.35 and 2.5 Å, and to H within 2.45, 2.2 and 2.25, and H to O within 1.3. Against PySCF's r²SCAN with all electrons in 11 small molecules, the gradients at In, Ga and Zn were on average 10 to 12% too small with the usual potentials, and 2 to 4% with semicore ones, which free the next s and p shells. With either they were about 4% too small at O, and 3% too large at H. In four cells of amorphous InGaZnO₄, semicore potentials raised In's by 10%, Ga's by 9% and Zn's by 4%. No value here is corrected for that. In five defects' cells with the usual potentials, a cutoff of 600 eV or four k-points moved an element's in r²SCAN by under 1% on average. No larger cell was tried, and no second code has repeated a film. Against seven measured couplings of Zn, Ga and O in crystalline oxides and hydroxides, r²SCAN's median miss was 20%, which misses our bar of 15%, LAK's 20% and HSE06's 18%. r²SCAN's were 20 to 26% too small at three Ga, 43% at the one Zn, and up to 17% too large at three O. With semicore potentials, which we tried afterwards, its median miss was 18%. We found none at In or H, or in a film."], "members": [{"member": "cell 1, site 122, Ga 14 (4 O)", "note": "Its form leaves a lasting rearrangement of the film. Its form is of a sort that in HSE06 is almost never as stable as charge +1, except in Ga-rich films with no In.", "LAK": 33.1, "HSE06": 32.9}, {"member": "cell 1, site 122, Ga 47 (3 O)", "note": "Its form leaves a lasting rearrangement of the film. Its form is of a sort that in HSE06 is almost never as stable as charge +1, except in Ga-rich films with no In.", "r²SCAN": 24.5, "LAK": 25.9, "HSE06": 25.5}, {"member": "cell 1, site 136, Ga 18 (3 O)", "note": "Its form lies over another that a wider search found at its site. Its form is of a sort that in HSE06 is almost never as stable as charge +1, except in Ga-rich films with no In.", "r²SCAN": 25.2, "LAK": 27.0, "HSE06": 26.7}, {"member": "cell 1, site 136, Ga 44 (3 O)", "note": "Its form lies over another that a wider search found at its site. Its form is of a sort that in HSE06 is almost never as stable as charge +1, except in Ga-rich films with no In.", "r²SCAN": 27.5, "LAK": 27.7, "HSE06": 28.4}, {"member": "cell 1, site 136, from a search of the whole cell, Ga 46 (4 O)", "note": "Its form is of a sort that in HSE06 is almost never as stable as charge +1, except in Ga-rich films with no In.", "r²SCAN": 28.7, "LAK": 30.0, "HSE06": 30.4}, {"member": "cell 1, site 151, Ga 39 (3 O)", "note": "Its form is of a sort that in HSE06 is almost never as stable as charge +1, except in Ga-rich films with no In.", "r²SCAN": 27.1, "LAK": 28.6, "HSE06": 28.4}, {"member": "cell 1, site 154, Ga 59 (3 O)", "note": "Its form is shallow in r²SCAN, and may ionise in a larger cell. Its form leaves a lasting rearrangement of the film. Its form is of a sort that in HSE06 is almost never as stable as charge +1, except in Ga-rich films with no In.", "r²SCAN": 38.2, "LAK": 38.5, "HSE06": 38.8}, {"member": "cell 2, site 108, Ga 27 (3 O)", "note": "Its form leaves a lasting rearrangement of the film. Its form is of a sort that in HSE06 is almost never as stable as charge +1, except in Ga-rich films with no In.", "HSE06": 33.8}, {"member": "cell 2, site 108, Ga 42 (3 O)", "note": "Its form leaves a lasting rearrangement of the film. Its form is of a sort that in HSE06 is almost never as stable as charge +1, except in Ga-rich films with no In.", "r²SCAN": 18.3, "LAK": 19.6, "HSE06": 19.2}, {"member": "cell 2, site 115, Ga 38 (3 O)", "note": "Its form is of a sort that in HSE06 is almost never as stable as charge +1, except in Ga-rich films with no In.", "r²SCAN": 33.8, "LAK": 34.6, "HSE06": 34.8}, {"member": "cell 2, site 115, Ga 42 (3 O)", "note": "Its form is of a sort that in HSE06 is almost never as stable as charge +1, except in Ga-rich films with no In.", "r²SCAN": 24.2, "LAK": 25.5, "HSE06": 25.4}, {"member": "cell 2, site 131, Ga 41 (3 O)", "note": "Its form is of a sort that in HSE06 is almost never as stable as charge +1, except in Ga-rich films with no In.", "r²SCAN": 35.5, "LAK": 36.8, "HSE06": 37.1}, {"member": "cell 2, site 161, Ga 33 (3 O)", "note": "Its form leaves a lasting rearrangement of the film. Its form is of a sort that in HSE06 is almost never as stable as charge +1, except in Ga-rich films with no In.", "r²SCAN": 26.8, "LAK": 28.6, "HSE06": 28.7}, {"member": "cell 3, site 145, Ga 59 (3 O)", "note": "Its form leaves a lasting rearrangement of the film. Its form is of a sort that in HSE06 is almost never as stable as charge +1, except in Ga-rich films with no In.", "r²SCAN": 30.3, "LAK": 31.8, "HSE06": 31.8}, {"member": "cell 3, site 147, Ga 27 (3 O)", "note": "Its form leaves a lasting rearrangement of the film. Its form lies over another that a wider search found at its site. Its form is of a sort that in HSE06 is almost never as stable as charge +1, except in Ga-rich films with no In.", "r²SCAN": 28.3, "LAK": 29.7, "HSE06": 29.5}, {"member": "cell 3, site 147, Ga 5 (3 O)", "note": "Its form leaves a lasting rearrangement of the film. Its form lies over another that a wider search found at its site. Its form is of a sort that in HSE06 is almost never as stable as charge +1, except in Ga-rich films with no In.", "r²SCAN": 15.5, "LAK": 16.2, "HSE06": 16.0}, {"member": "cell 3, site 162, Ga 59 (3 O)", "note": "Its form leaves a lasting rearrangement of the film. Its form is of a sort that in HSE06 is almost never as stable as charge +1, except in Ga-rich films with no In.", "r²SCAN": 28.0, "LAK": 28.5, "HSE06": 28.6}, {"member": "cell 3, site 92, Ga 38 (3 O)", "note": "Its form leaves a lasting rearrangement of the film. Its form is of a sort that in HSE06 is almost never as stable as charge +1, except in Ga-rich films with no In.", "r²SCAN": 42.3, "LAK": 42.7, "HSE06": 43.2}, {"member": "cell 4, site 130, Ga 24 (3 O)", "note": "Its form is of a sort that in HSE06 is almost never as stable as charge +1, except in Ga-rich films with no In.", "r²SCAN": 33.8, "LAK": 35.1, "HSE06": 34.9}, {"member": "cell 4, site 147, Ga 17 (3 O)", "note": "Its form lies over another that a wider search found at its site. Its form is of a sort that in HSE06 is almost never as stable as charge +1, except in Ga-rich films with no In.", "r²SCAN": 31.5, "LAK": 32.9, "HSE06": 32.9}, {"member": "cell 4, site 147, Ga 25 (3 O)", "note": "Its form lies over another that a wider search found at its site. Its form is of a sort that in HSE06 is almost never as stable as charge +1, except in Ga-rich films with no In.", "r²SCAN": 18.5, "LAK": 19.7, "HSE06": 19.4}, {"member": "cell 4, site 147, from a search of the whole cell, Ga 7 (3 O)", "note": "Its form leaves a lasting rearrangement of the film. Its form is of a sort that in HSE06 is almost never as stable as charge +1, except in Ga-rich films with no In.", "r²SCAN": 22.7, "LAK": 24.0, "HSE06": 23.7}, {"member": "cell 4, site 147, from a search of the whole cell, Ga 9 (3 O)", "note": "Its form leaves a lasting rearrangement of the film. Its form is of a sort that in HSE06 is almost never as stable as charge +1, except in Ga-rich films with no In.", "r²SCAN": 20.4, "LAK": 21.9, "HSE06": 21.4}, {"note": "Its form leaves a lasting rearrangement of the film. Its form is of a sort that in HSE06 is almost never as stable as charge +1, except in Ga-rich films with no In.", "r²SCAN": 26.1, "LAK": 27.5, "HSE06": 27.4}, {"note": "Its form leaves a lasting rearrangement of the film. Its form is of a sort that in HSE06 is almost never as stable as charge +1, except in Ga-rich films with no In.", "r²SCAN": 23.3, "LAK": 24.6, "HSE06": 24.5}, {"note": "Its form is of a sort that in HSE06 is almost never as stable as charge +1, except in Ga-rich films with no In."}, {"note": "Its form is of a sort that in HSE06 is almost never as stable as charge +1, except in Ga-rich films with no In."}, {"member": "cell 5, site 133, Ga 17 (3 O)", "note": "Its form leaves a lasting rearrangement of the film. Its form is of a sort that in HSE06 is almost never as stable as charge +1, except in Ga-rich films with no In.", "r²SCAN": 41.3, "LAK": 42.4, "HSE06": 42.9}, {"member": "cell 5, site 133, Ga 43 (3 O)", "note": "Its form leaves a lasting rearrangement of the film. Its form is of a sort that in HSE06 is almost never as stable as charge +1, except in Ga-rich films with no In.", "r²SCAN": 33.8, "LAK": 35.4, "HSE06": 35.3}, {"member": "cell 5, site 145, Ga 15 (3 O)", "note": "Its form leaves a lasting rearrangement of the film. Its form is of a sort that in HSE06 is almost never as stable as charge +1, except in Ga-rich films with no In.", "r²SCAN": 18.1, "LAK": 19.4, "HSE06": 19.0}, {"member": "cell 5, site 145, Ga 54 (3 O)", "note": "Its form leaves a lasting rearrangement of the film. Its form is of a sort that in HSE06 is almost never as stable as charge +1, except in Ga-rich films with no In.", "LAK": 33.8}, {"member": "cell 5, site 72, Ga 25 (3 O)", "note": "Its form is of a sort that in HSE06 is almost never as stable as charge +1, except in Ga-rich films with no In.", "r²SCAN": 25.9, "LAK": 27.5, "HSE06": 27.2}, {"member": "cell 5, site 85, Ga 34 (3 O)", "note": "Its form leaves a lasting rearrangement of the film. Its form is of a sort that in HSE06 is almost never as stable as charge +1, except in Ga-rich films with no In.", "r²SCAN": 24.1, "LAK": 25.5, "HSE06": 25.1}, {"member": "cell 6, site 113, Ga 35 (3 O)", "note": "Its form leaves a lasting rearrangement of the film. Its form is of a sort that in HSE06 is almost never as stable as charge +1, except in Ga-rich films with no In.", "r²SCAN": 20.0, "LAK": 21.2, "HSE06": 20.9}, {"member": "cell 6, site 113, Ga 54 (4 O)", "note": "Its form leaves a lasting rearrangement of the film. Its form is of a sort that in HSE06 is almost never as stable as charge +1, except in Ga-rich films with no In.", "r²SCAN": 24.4, "LAK": 26.1}, {"member": "cell 6, site 129, Ga 4 (3 O)", "note": "Its form is of a sort that in HSE06 is almost never as stable as charge +1, except in Ga-rich films with no In.", "r²SCAN": 21.9, "LAK": 23.2, "HSE06": 23.1}, {"member": "cell 6, site 129, Ga 8 (3 O)", "note": "Its form is of a sort that in HSE06 is almost never as stable as charge +1, except in Ga-rich films with no In.", "r²SCAN": 30.6, "HSE06": 31.9}, {"member": "cell 6, site 141, Ga 22 (3 O)", "note": "Its form is of a sort that in HSE06 is almost never as stable as charge +1, except in Ga-rich films with no In.", "r²SCAN": 23.2, "LAK": 24.5, "HSE06": 24.3}, {"member": "cell 6, site 141, Ga 44 (3 O)", "note": "Its form is of a sort that in HSE06 is almost never as stable as charge +1, except in Ga-rich films with no In.", "r²SCAN": 26.8, "LAK": 28.4, "HSE06": 28.0}, {"member": "cell 6, site 142, Ga 4 (3 O)", "note": "Its form lies over another that a wider search found at its site. Its form is of a sort that in HSE06 is almost never as stable as charge +1, except in Ga-rich films with no In.", "r²SCAN": 28.5, "LAK": 30.0, "HSE06": 30.1}, {"member": "cell 6, site 142, Ga 8 (4 O)", "note": "Its form lies over another that a wider search found at its site. Its form is of a sort that in HSE06 is almost never as stable as charge +1, except in Ga-rich films with no In.", "r²SCAN": 30.9}, {"member": "cell 6, site 142, from a search of the whole cell, Ga 4 (3 O)", "note": "Its form leaves a lasting rearrangement of the film. Its form is of a sort that in HSE06 is almost never as stable as charge +1, except in Ga-rich films with no In.", "r²SCAN": 23.7, "LAK": 25.1, "HSE06": 25.0}, {"member": "cell 6, site 142, from a search of the whole cell, Ga 8 (4 O)", "note": "Its form leaves a lasting rearrangement of the film. Its form is of a sort that in HSE06 is almost never as stable as charge +1, except in Ga-rich films with no In.", "r²SCAN": 30.9, "LAK": 32.5}, {"member": "cell 7, site 167, Ga 58 (3 O)", "note": "Its form leaves a lasting rearrangement of the film. Its form is of a sort that in HSE06 is almost never as stable as charge +1, except in Ga-rich films with no In.", "r²SCAN": 28.4, "LAK": 29.7, "HSE06": 29.6}, {"member": "cell 7, site 171, Ga 44 (3 O)", "note": "Its form leaves a lasting rearrangement of the film. Its form is of a sort that in HSE06 is almost never as stable as charge +1, except in Ga-rich films with no In.", "r²SCAN": 29.6, "LAK": 30.9, "HSE06": 31.1}, {"member": "cell 7, site 72, Ga 14 (3 O)", "note": "Its form leaves a lasting rearrangement of the film. Its form is of a sort that in HSE06 is almost never as stable as charge +1, except in Ga-rich films with no In.", "r²SCAN": 20.9, "LAK": 22.5, "HSE06": 21.8}, {"member": "cell 7, site 72, Ga 48 (3 O)", "note": "Its form leaves a lasting rearrangement of the film. Its form is of a sort that in HSE06 is almost never as stable as charge +1, except in Ga-rich films with no In.", "r²SCAN": 21.9, "LAK": 23.4, "HSE06": 23.0}, {"member": "cell 7, site 93, Ga 18 (3 O)", "note": "Its form leaves a lasting rearrangement of the film. Its form is of a sort that in HSE06 is almost never as stable as charge +1, except in Ga-rich films with no In.", "r²SCAN": 21.8, "LAK": 22.9, "HSE06": 22.9}, {"member": "cell 7, site 93, Ga 55 (3 O)", "note": "Its form leaves a lasting rearrangement of the film. Its form is of a sort that in HSE06 is almost never as stable as charge +1, except in Ga-rich films with no In.", "r²SCAN": 24.9, "LAK": 26.3, "HSE06": 26.2}, {"member": "cell 8, site 132, Ga 40 (3 O)", "note": "Its form is of a sort that in HSE06 is almost never as stable as charge +1, except in Ga-rich films with no In.", "r²SCAN": 28.7, "LAK": 30.2, "HSE06": 30.0}, {"member": "cell 8, site 132, Ga 56 (3 O)", "note": "Its form is of a sort that in HSE06 is almost never as stable as charge +1, except in Ga-rich films with no In.", "r²SCAN": 29.3, "LAK": 30.5, "HSE06": 30.6}, {"member": "cell 8, site 133, Ga 21 (3 O)", "note": "Its form leaves a lasting rearrangement of the film. Its form lies over another that a wider search found at its site. Its form is of a sort that in HSE06 is almost never as stable as charge +1, except in Ga-rich films with no In.", "r²SCAN": 27.5, "LAK": 28.8, "HSE06": 28.7}, {"member": "cell 8, site 133, from a search of the whole cell, Ga 5 (4 O)", "note": "Its form is of a sort that in HSE06 is almost never as stable as charge +1, except in Ga-rich films with no In.", "r²SCAN": 18.5, "LAK": 19.1, "HSE06": 19.1}, {"member": "cell 8, site 133, from a search of the whole cell, Ga 6 (3 O)", "note": "Its form is of a sort that in HSE06 is almost never as stable as charge +1, except in Ga-rich films with no In.", "r²SCAN": 31.5, "LAK": 33.3, "HSE06": 32.9}, {"member": "cell 8, site 146, Ga 17 (3 O)", "note": "Its form is of a sort that in HSE06 is almost never as stable as charge +1, except in Ga-rich films with no In. Its form relaxes to another structure in HSE06.", "r²SCAN": 24.5, "LAK": 25.9, "HSE06": 25.5}, {"member": "cell 8, site 146, Ga 34 (3 O)", "note": "Its form is of a sort that in HSE06 is almost never as stable as charge +1, except in Ga-rich films with no In. Its form relaxes to another structure in HSE06.", "r²SCAN": 17.9, "LAK": 19.5, "HSE06": 18.7}, {"member": "cell 8, site 161, Ga 58 (3 O)", "note": "Its form is of a sort that in HSE06 is almost never as stable as charge +1, except in Ga-rich films with no In.", "r²SCAN": 21.6, "LAK": 23.1, "HSE06": 22.8}]}, {"quantity": "the size of ²H's C_Q at an H on metal at charge −1, in MHz", "methods_and_checks": ["Plane-wave PAW DFT in VASP 6.6.1, with the potentials In_d, Ga_d_GW, Zn, O and H, at 450 eV, in a periodic amorphous cell of about 72 metal atoms, made self-consistent at the one k-point (¼, ¼, ¼). Each run begins with a rough one in PBEsol, which in a charged cell gives a BRMIX warning, as it starts from neutral atoms. Every run is a single point at a structure that r²SCAN relaxed in our DFT code, in a cell that a learned potential had quenched. A defect's structure is a minimum from a search about one site. It needn't be the lowest there, nor its charge the stable one. The cell has one defect for about 100 O, and a uniform background cancels any charge. Its O are matched to the perfect film's by the least movement, which also names any vacant site, and a distance from the defect is from the nearest of that site and its H. r²SCAN and LAK are meta-GGAs, and HSE06 is a screened hybrid. A quadrupole coupling, as NMR sees it, is C_Q = eQV_zz/h, where V_zz is the largest principal value in size of the electric field gradient at the nucleus, with the atoms at rest and no spin. η is that tensor's asymmetry, from 0 to 1, and near 1 the sign of C_Q means little. Q is 2.85783 for ²H, −25.58 for ¹⁷O, 772 for ¹¹⁵In, 107 for ⁷¹Ga and 122 for ⁶⁷Zn, in mb (Pyykkö, Mol. Phys. 116, 1328, 2018), the last good to 8%. The cores are frozen, so their polarisation is left out. The atoms described are any H, any hydroxyl's O, the nearest metal to any H on metal and, where electrons are trapped, the nearby metal or pair of metals whose spheres gain most s electrons in r²SCAN. Beside an H, those must also match the metals that hold the electrons in our DFT code. If that leaves no O or no metal, the most changed one is added, which is that within 4 Å whose 1s level the defect moves most, up or down. In, Ga and Zn count as bonded to O within 2.65, 2.35 and 2.5 Å, and to H within 2.45, 2.2 and 2.25, and H to O within 1.3. Against PySCF's r²SCAN with all electrons in 11 small molecules, the gradients at In, Ga and Zn were on average 10 to 12% too small with the usual potentials, and 2 to 4% with semicore ones, which free the next s and p shells. With either they were about 4% too small at O, and 3% too large at H. In four cells of amorphous InGaZnO₄, semicore potentials raised In's by 10%, Ga's by 9% and Zn's by 4%. No value here is corrected for that. In five defects' cells with the usual potentials, a cutoff of 600 eV or four k-points moved an element's in r²SCAN by under 1% on average. No larger cell was tried, and no second code has repeated a film. Against seven measured couplings of Zn, Ga and O in crystalline oxides and hydroxides, r²SCAN's median miss was 20%, which misses our bar of 15%, LAK's 20% and HSE06's 18%. r²SCAN's were 20 to 26% too small at three Ga, 43% at the one Zn, and up to 17% too large at three O. With semicore potentials, which we tried afterwards, its median miss was 18%. We found none at In or H, or in a film."], "members": [{"note": "Its form is of a sort that usually isn't the lowest at this charge.", "r²SCAN": 0.08, "LAK": 0.083, "HSE06": 0.081}, {"note": "Its form is of a sort that usually isn't the lowest at this charge.", "r²SCAN": 0.038, "LAK": 0.04, "HSE06": 0.04}, {"note": "Its form is of a sort that usually isn't the lowest at this charge.", "r²SCAN": 0.072, "LAK": 0.075, "HSE06": 0.073}, {"note": "Its form leaves a lasting rearrangement of the film. Its form is of a sort that usually isn't the lowest at this charge.", "r²SCAN": 0.078, "LAK": 0.08, "HSE06": 0.081}, {"note": "Its form leaves a lasting rearrangement of the film. Its form is of a sort that usually isn't the lowest at this charge.", "r²SCAN": 0.08, "LAK": 0.083, "HSE06": 0.081}, {"note": "Its form is of a sort that usually isn't the lowest at this charge.", "r²SCAN": 0.115, "LAK": 0.119, "HSE06": 0.118}, {"note": "Its form is of a sort that usually isn't the lowest at this charge.", "r²SCAN": 0.047, "LAK": 0.049, "HSE06": 0.048}, {"note": "Its form leaves a lasting rearrangement of the film. Its form is of a sort that usually isn't the lowest at this charge.", "r²SCAN": 0.073, "LAK": 0.076, "HSE06": 0.074}, {"note": "Its form is of a sort that usually isn't the lowest at this charge.", "r²SCAN": 0.082, "LAK": 0.085, "HSE06": 0.082}, {"note": "Its form is of a sort that usually isn't the lowest at this charge.", "r²SCAN": 0.095, "LAK": 0.099, "HSE06": 0.099}, {"note": "Its form leaves a lasting rearrangement of the film. Its form is of a sort that usually isn't the lowest at this charge.", "r²SCAN": 0.077, "LAK": 0.08, "HSE06": 0.077}, {"note": "Its form is of a sort that usually isn't the lowest at this charge.", "r²SCAN": 0.124, "LAK": 0.129, "HSE06": 0.128}, {"note": "Its form is of a sort that usually isn't the lowest at this charge.", "r²SCAN": 0.071, "LAK": 0.074, "HSE06": 0.072}, {"note": "Its form leaves a lasting rearrangement of the film. Its form is of a sort that usually isn't the lowest at this charge.", "r²SCAN": 0.069, "LAK": 0.071, "HSE06": 0.072}, {"note": "Its form is of a sort that usually isn't the lowest at this charge."}, {"note": "Its form leaves a lasting rearrangement of the film. Its form is of a sort that usually isn't the lowest at this charge.", "r²SCAN": 0.074, "LAK": 0.077, "HSE06": 0.074}, {"note": "Its form leaves a lasting rearrangement of the film. Its form is of a sort that usually isn't the lowest at this charge.", "r²SCAN": 0.084, "LAK": 0.087, "HSE06": 0.084}, {"note": "Its form is of a sort that usually isn't the lowest at this charge.", "r²SCAN": 0.078, "LAK": 0.081, "HSE06": 0.078}, {"note": "Its form is of a sort that usually isn't the lowest at this charge.", "r²SCAN": 0.079, "LAK": 0.082, "HSE06": 0.079}, {"note": "Its form leaves a lasting rearrangement of the film. Its form is of a sort that usually isn't the lowest at this charge.", "r²SCAN": 0.071, "LAK": 0.074, "HSE06": 0.073}, {"note": "Its form is of a sort that usually isn't the lowest at this charge.", "r²SCAN": 0.065, "LAK": 0.068, "HSE06": 0.066}, {"note": "Its form is of a sort that usually isn't the lowest at this charge.", "r²SCAN": 0.065, "LAK": 0.068, "HSE06": 0.067}, {"note": "Its form is of a sort that usually isn't the lowest at this charge.", "r²SCAN": 0.075, "LAK": 0.077, "HSE06": 0.078}, {"note": "Its form leaves a lasting rearrangement of the film. Its form is of a sort that usually isn't the lowest at this charge.", "r²SCAN": 0.086, "LAK": 0.09, "HSE06": 0.086}, {"note": "Its form leaves a lasting rearrangement of the film. Its form is of a sort that usually isn't the lowest at this charge.", "r²SCAN": 0.078, "LAK": 0.081, "HSE06": 0.079}, {"note": "Its form is of a sort that usually isn't the lowest at this charge.", "r²SCAN": 0.044, "LAK": 0.045, "HSE06": 0.045}, {"note": "Its form is of a sort that usually isn't the lowest at this charge.", "r²SCAN": 0.08, "LAK": 0.083, "HSE06": 0.08}, {"note": "Its form leaves a lasting rearrangement of the film. Its form is of a sort that usually isn't the lowest at this charge.", "r²SCAN": 0.067, "LAK": 0.07, "HSE06": 0.07}, {"note": "Its form is of a sort that usually isn't the lowest at this charge.", "r²SCAN": 0.046, "LAK": 0.047, "HSE06": 0.047}, {"note": "Its form is of a sort that usually isn't the lowest at this charge.", "r²SCAN": 0.048, "LAK": 0.051, "HSE06": 0.049}, {"note": "Its form is of a sort that usually isn't the lowest at this charge.", "r²SCAN": 0.087, "LAK": 0.09, "HSE06": 0.088}, {"note": "Its form is of a sort that usually isn't the lowest at this charge.", "r²SCAN": 0.083, "LAK": 0.086, "HSE06": 0.085}]}, {"quantity": "the size of ²H's C_Q at a hydroxyl's H at charge −1 (with two electrons trapped on metals), in MHz", "methods_and_checks": ["Plane-wave PAW DFT in VASP 6.6.1, with the potentials In_d, Ga_d_GW, Zn, O and H, at 450 eV, in a periodic amorphous cell of about 72 metal atoms, made self-consistent at the one k-point (¼, ¼, ¼). Each run begins with a rough one in PBEsol, which in a charged cell gives a BRMIX warning, as it starts from neutral atoms. Every run is a single point at a structure that r²SCAN relaxed in our DFT code, in a cell that a learned potential had quenched. A defect's structure is a minimum from a search about one site. It needn't be the lowest there, nor its charge the stable one. The cell has one defect for about 100 O, and a uniform background cancels any charge. Its O are matched to the perfect film's by the least movement, which also names any vacant site, and a distance from the defect is from the nearest of that site and its H. r²SCAN and LAK are meta-GGAs, and HSE06 is a screened hybrid. A quadrupole coupling, as NMR sees it, is C_Q = eQV_zz/h, where V_zz is the largest principal value in size of the electric field gradient at the nucleus, with the atoms at rest and no spin. η is that tensor's asymmetry, from 0 to 1, and near 1 the sign of C_Q means little. Q is 2.85783 for ²H, −25.58 for ¹⁷O, 772 for ¹¹⁵In, 107 for ⁷¹Ga and 122 for ⁶⁷Zn, in mb (Pyykkö, Mol. Phys. 116, 1328, 2018), the last good to 8%. The cores are frozen, so their polarisation is left out. The atoms described are any H, any hydroxyl's O, the nearest metal to any H on metal and, where electrons are trapped, the nearby metal or pair of metals whose spheres gain most s electrons in r²SCAN. Beside an H, those must also match the metals that hold the electrons in our DFT code. If that leaves no O or no metal, the most changed one is added, which is that within 4 Å whose 1s level the defect moves most, up or down. In, Ga and Zn count as bonded to O within 2.65, 2.35 and 2.5 Å, and to H within 2.45, 2.2 and 2.25, and H to O within 1.3. Against PySCF's r²SCAN with all electrons in 11 small molecules, the gradients at In, Ga and Zn were on average 10 to 12% too small with the usual potentials, and 2 to 4% with semicore ones, which free the next s and p shells. With either they were about 4% too small at O, and 3% too large at H. In four cells of amorphous InGaZnO₄, semicore potentials raised In's by 10%, Ga's by 9% and Zn's by 4%. No value here is corrected for that. In five defects' cells with the usual potentials, a cutoff of 600 eV or four k-points moved an element's in r²SCAN by under 1% on average. No larger cell was tried, and no second code has repeated a film. Against seven measured couplings of Zn, Ga and O in crystalline oxides and hydroxides, r²SCAN's median miss was 20%, which misses our bar of 15%, LAK's 20% and HSE06's 18%. r²SCAN's were 20 to 26% too small at three Ga, 43% at the one Zn, and up to 17% too large at three O. With semicore potentials, which we tried afterwards, its median miss was 18%. We found none at In or H, or in a film."], "members": [{"note": "Its form leaves a lasting rearrangement of the film. Its form is of a sort that in HSE06 is almost never as stable as charge +1, except in Ga-rich films with no In.", "r²SCAN": 0.272, "LAK": 0.271, "HSE06": 0.274}, {"note": "Its form lies over another that a wider search found at its site. Its form is of a sort that in HSE06 is almost never as stable as charge +1, except in Ga-rich films with no In.", "r²SCAN": 0.287, "LAK": 0.287, "HSE06": 0.288}, {"note": "Its form is of a sort that in HSE06 is almost never as stable as charge +1, except in Ga-rich films with no In.", "r²SCAN": 0.275, "LAK": 0.275, "HSE06": 0.276}, {"note": "Its form is of a sort that in HSE06 is almost never as stable as charge +1, except in Ga-rich films with no In.", "r²SCAN": 0.279, "LAK": 0.28}, {"note": "Its form is shallow in r²SCAN, and may ionise in a larger cell. Its form leaves a lasting rearrangement of the film. Its form is of a sort that in HSE06 is almost never as stable as charge +1, except in Ga-rich films with no In.", "r²SCAN": 0.262, "LAK": 0.262, "HSE06": 0.263}, {"note": "Its form leaves a lasting rearrangement of the film. Its form is of a sort that in HSE06 is almost never as stable as charge +1, except in Ga-rich films with no In.", "r²SCAN": 0.3, "LAK": 0.301, "HSE06": 0.302}, {"note": "Its form is of a sort that in HSE06 is almost never as stable as charge +1, except in Ga-rich films with no In.", "r²SCAN": 0.279, "LAK": 0.278, "HSE06": 0.282}, {"note": "Its form is of a sort that in HSE06 is almost never as stable as charge +1, except in Ga-rich films with no In.", "r²SCAN": 0.267, "LAK": 0.266, "HSE06": 0.268}, {"note": "Its form leaves a lasting rearrangement of the film. Its form is of a sort that in HSE06 is almost never as stable as charge +1, except in Ga-rich films with no In.", "r²SCAN": 0.286, "LAK": 0.286, "HSE06": 0.287}, {"note": "Its form leaves a lasting rearrangement of the film. Its form is of a sort that in HSE06 is almost never as stable as charge +1, except in Ga-rich films with no In.", "r²SCAN": 0.287, "LAK": 0.287, "HSE06": 0.289}, {"note": "Its form leaves a lasting rearrangement of the film. Its form lies over another that a wider search found at its site. Its form is of a sort that in HSE06 is almost never as stable as charge +1, except in Ga-rich films with no In.", "r²SCAN": 0.173, "LAK": 0.17, "HSE06": 0.172}, {"note": "Its form leaves a lasting rearrangement of the film. Its form is of a sort that in HSE06 is almost never as stable as charge +1, except in Ga-rich films with no In.", "r²SCAN": 0.226, "LAK": 0.225, "HSE06": 0.227}, {"note": "Its form leaves a lasting rearrangement of the film. Its form is of a sort that in HSE06 is almost never as stable as charge +1, except in Ga-rich films with no In.", "r²SCAN": 0.227, "LAK": 0.224, "HSE06": 0.228}, {"note": "Its form is of a sort that in HSE06 is almost never as stable as charge +1, except in Ga-rich films with no In.", "r²SCAN": 0.295, "LAK": 0.296, "HSE06": 0.298}, {"note": "Its form lies over another that a wider search found at its site. Its form is of a sort that in HSE06 is almost never as stable as charge +1, except in Ga-rich films with no In.", "r²SCAN": 0.237, "LAK": 0.235, "HSE06": 0.238}, {"note": "Its form leaves a lasting rearrangement of the film. Its form is of a sort that in HSE06 is almost never as stable as charge +1, except in Ga-rich films with no In.", "r²SCAN": 0.31, "LAK": 0.31, "HSE06": 0.312}, {"note": "Its form leaves a lasting rearrangement of the film. Its form is of a sort that in HSE06 is almost never as stable as charge +1, except in Ga-rich films with no In.", "r²SCAN": 0.268, "LAK": 0.267, "HSE06": 0.271}, {"note": "Its form is of a sort that in HSE06 is almost never as stable as charge +1, except in Ga-rich films with no In."}, {"note": "Its form leaves a lasting rearrangement of the film. Its form is of a sort that in HSE06 is almost never as stable as charge +1, except in Ga-rich films with no In.", "r²SCAN": 0.299, "LAK": 0.3, "HSE06": 0.301}, {"note": "Its form leaves a lasting rearrangement of the film. Its form is of a sort that in HSE06 is almost never as stable as charge +1, except in Ga-rich films with no In.", "r²SCAN": 0.289, "LAK": 0.29, "HSE06": 0.291}, {"note": "Its form is of a sort that in HSE06 is almost never as stable as charge +1, except in Ga-rich films with no In.", "r²SCAN": 0.285, "LAK": 0.284, "HSE06": 0.287}, {"note": "Its form leaves a lasting rearrangement of the film. Its form is of a sort that in HSE06 is almost never as stable as charge +1, except in Ga-rich films with no In.", "r²SCAN": 0.291, "LAK": 0.292, "HSE06": 0.293}, {"note": "Its form leaves a lasting rearrangement of the film. Its form is of a sort that in HSE06 is almost never as stable as charge +1, except in Ga-rich films with no In.", "r²SCAN": 0.135, "LAK": 0.13, "HSE06": 0.135}, {"note": "Its form is of a sort that in HSE06 is almost never as stable as charge +1, except in Ga-rich films with no In.", "r²SCAN": 0.265, "LAK": 0.265, "HSE06": 0.267}, {"note": "Its form is of a sort that in HSE06 is almost never as stable as charge +1, except in Ga-rich films with no In.", "r²SCAN": 0.267, "LAK": 0.266, "HSE06": 0.268}, {"note": "Its form lies over another that a wider search found at its site. Its form is of a sort that in HSE06 is almost never as stable as charge +1, except in Ga-rich films with no In.", "r²SCAN": 0.1, "LAK": 0.095, "HSE06": 0.099}, {"note": "Its form leaves a lasting rearrangement of the film. Its form is of a sort that in HSE06 is almost never as stable as charge +1, except in Ga-rich films with no In.", "r²SCAN": 0.172, "LAK": 0.168, "HSE06": 0.172}, {"note": "Its form leaves a lasting rearrangement of the film. Its form is of a sort that in HSE06 is almost never as stable as charge +1, except in Ga-rich films with no In.", "r²SCAN": 0.185, "LAK": 0.181, "HSE06": 0.185}, {"note": "Its form leaves a lasting rearrangement of the film. Its form is of a sort that in HSE06 is almost never as stable as charge +1, except in Ga-rich films with no In.", "r²SCAN": 0.2, "LAK": 0.199, "HSE06": 0.201}, {"note": "Its form leaves a lasting rearrangement of the film. Its form is of a sort that in HSE06 is almost never as stable as charge +1, except in Ga-rich films with no In.", "r²SCAN": 0.294, "LAK": 0.295, "HSE06": 0.296}, {"note": "Its form leaves a lasting rearrangement of the film. Its form is of a sort that in HSE06 is almost never as stable as charge +1, except in Ga-rich films with no In.", "r²SCAN": 0.262, "LAK": 0.262, "HSE06": 0.264}, {"note": "Its form is of a sort that in HSE06 is almost never as stable as charge +1, except in Ga-rich films with no In.", "r²SCAN": 0.149, "LAK": 0.144, "HSE06": 0.148}, {"note": "Its form leaves a lasting rearrangement of the film. Its form lies over another that a wider search found at its site. Its form is of a sort that in HSE06 is almost never as stable as charge +1, except in Ga-rich films with no In.", "r²SCAN": 0.177, "LAK": 0.175, "HSE06": 0.177}, {"note": "Its form is of a sort that in HSE06 is almost never as stable as charge +1, except in Ga-rich films with no In.", "r²SCAN": 0.252, "LAK": 0.252, "HSE06": 0.254}, {"note": "Its form is of a sort that in HSE06 is almost never as stable as charge +1, except in Ga-rich films with no In. Its form relaxes to another structure in HSE06.", "r²SCAN": 0.276, "LAK": 0.275, "HSE06": 0.278}, {"note": "Its form is of a sort that in HSE06 is almost never as stable as charge +1, except in Ga-rich films with no In.", "r²SCAN": 0.186, "LAK": 0.183, "HSE06": 0.186}]}, {"quantity": "the size of ²H's C_Q at a hydroxyl's H at charge +1, in MHz", "methods_and_checks": ["Plane-wave PAW DFT in VASP 6.6.1, with the potentials In_d, Ga_d_GW, Zn, O and H, at 450 eV, in a periodic amorphous cell of about 72 metal atoms, made self-consistent at the one k-point (¼, ¼, ¼). Each run begins with a rough one in PBEsol, which in a charged cell gives a BRMIX warning, as it starts from neutral atoms. Every run is a single point at a structure that r²SCAN relaxed in our DFT code, in a cell that a learned potential had quenched. A defect's structure is a minimum from a search about one site. It needn't be the lowest there, nor its charge the stable one. The cell has one defect for about 100 O, and a uniform background cancels any charge. Its O are matched to the perfect film's by the least movement, which also names any vacant site, and a distance from the defect is from the nearest of that site and its H. r²SCAN and LAK are meta-GGAs, and HSE06 is a screened hybrid. A quadrupole coupling, as NMR sees it, is C_Q = eQV_zz/h, where V_zz is the largest principal value in size of the electric field gradient at the nucleus, with the atoms at rest and no spin. η is that tensor's asymmetry, from 0 to 1, and near 1 the sign of C_Q means little. Q is 2.85783 for ²H, −25.58 for ¹⁷O, 772 for ¹¹⁵In, 107 for ⁷¹Ga and 122 for ⁶⁷Zn, in mb (Pyykkö, Mol. Phys. 116, 1328, 2018), the last good to 8%. The cores are frozen, so their polarisation is left out. The atoms described are any H, any hydroxyl's O, the nearest metal to any H on metal and, where electrons are trapped, the nearby metal or pair of metals whose spheres gain most s electrons in r²SCAN. Beside an H, those must also match the metals that hold the electrons in our DFT code. If that leaves no O or no metal, the most changed one is added, which is that within 4 Å whose 1s level the defect moves most, up or down. In, Ga and Zn count as bonded to O within 2.65, 2.35 and 2.5 Å, and to H within 2.45, 2.2 and 2.25, and H to O within 1.3. Against PySCF's r²SCAN with all electrons in 11 small molecules, the gradients at In, Ga and Zn were on average 10 to 12% too small with the usual potentials, and 2 to 4% with semicore ones, which free the next s and p shells. With either they were about 4% too small at O, and 3% too large at H. In four cells of amorphous InGaZnO₄, semicore potentials raised In's by 10%, Ga's by 9% and Zn's by 4%. No value here is corrected for that. In five defects' cells with the usual potentials, a cutoff of 600 eV or four k-points moved an element's in r²SCAN by under 1% on average. No larger cell was tried, and no second code has repeated a film. Against seven measured couplings of Zn, Ga and O in crystalline oxides and hydroxides, r²SCAN's median miss was 20%, which misses our bar of 15%, LAK's 20% and HSE06's 18%. r²SCAN's were 20 to 26% too small at three Ga, 43% at the one Zn, and up to 17% too large at three O. With semicore potentials, which we tried afterwards, its median miss was 18%. We found none at In or H, or in a film."], "members": [{"note": "Its form leaves a lasting rearrangement of the film.", "LAK": 0.282, "HSE06": 0.285}, {"note": "Its form leaves a lasting rearrangement of the film.", "r²SCAN": 0.238, "LAK": 0.238, "HSE06": 0.239}, {"r²SCAN": 0.179, "LAK": 0.176, "HSE06": 0.178}, {"note": "Its form leaves a lasting rearrangement of the film.", "r²SCAN": 0.294, "LAK": 0.295, "HSE06": 0.295}, {"r²SCAN": 0.111, "LAK": 0.105, "HSE06": 0.11}, {"r²SCAN": 0.241, "LAK": 0.24, "HSE06": 0.243}, {"r²SCAN": 0.261, "LAK": 0.26, "HSE06": 0.262}, {"r²SCAN": 0.287, "LAK": 0.287, "HSE06": 0.289}, {"note": "Its form leaves a lasting rearrangement of the film.", "r²SCAN": 0.271, "LAK": 0.271, "HSE06": 0.273}, {"r²SCAN": 0.239, "LAK": 0.238, "HSE06": 0.24}, {"r²SCAN": 0.2, "LAK": 0.198, "HSE06": 0.2}, {"r²SCAN": 0.292, "LAK": 0.293, "HSE06": 0.293}, {"note": "Its form lies over another that a wider search found at its site.", "HSE06": 0.282}, {"note": "Its form lies over another that a wider search found at its site.", "r²SCAN": 0.217, "LAK": 0.215, "HSE06": 0.218}, {"r²SCAN": 0.272, "LAK": 0.271, "HSE06": 0.274}, {"note": "Its form lies over another that a wider search found at its site.", "r²SCAN": 0.28, "LAK": 0.28}, {"note": "Its form leaves a lasting rearrangement of the film.", "r²SCAN": 0.194, "LAK": 0.193, "HSE06": 0.194}, {"note": "Its form leaves a lasting rearrangement of the film.", "r²SCAN": 0.285, "LAK": 0.285, "HSE06": 0.287}, {"r²SCAN": 0.276, "LAK": 0.276, "HSE06": 0.277}, {"r²SCAN": 0.258, "LAK": 0.258, "HSE06": 0.26}, {"r²SCAN": 0.171, "LAK": 0.167, "HSE06": 0.17}, {"r²SCAN": 0.172, "LAK": 0.169, "HSE06": 0.173}, {"r²SCAN": 0.209, "LAK": 0.207, "HSE06": 0.21}, {"r²SCAN": 0.172, "LAK": 0.169, "HSE06": 0.172}, {"r²SCAN": 0.247, "LAK": 0.246, "HSE06": 0.248}, {"r²SCAN": 0.284, "LAK": 0.284, "HSE06": 0.285}, {"note": "Its form leaves a lasting rearrangement of the film.", "r²SCAN": 0.22, "LAK": 0.219, "HSE06": 0.221}, {"note": "Its form leaves a lasting rearrangement of the film.", "r²SCAN": 0.178, "LAK": 0.176, "HSE06": 0.179}, {"r²SCAN": 0.198, "LAK": 0.196, "HSE06": 0.198}, {"r²SCAN": 0.275, "LAK": 0.275, "HSE06": 0.276}, {"note": "Its form lies over another that a wider search found at its site.", "r²SCAN": 0.24, "LAK": 0.239, "HSE06": 0.242}, {"r²SCAN": 0.25, "LAK": 0.25, "HSE06": 0.251}, {"r²SCAN": 0.131, "LAK": 0.127, "HSE06": 0.13}]}, {"quantity": "the size of ¹⁷O's C_Q at the most changed O within 4 Å at charge −1, in MHz", "methods_and_checks": ["Plane-wave PAW DFT in VASP 6.6.1, with the potentials In_d, Ga_d_GW, Zn, O and H, at 450 eV, in a periodic amorphous cell of about 72 metal atoms, made self-consistent at the one k-point (¼, ¼, ¼). Each run begins with a rough one in PBEsol, which in a charged cell gives a BRMIX warning, as it starts from neutral atoms. Every run is a single point at a structure that r²SCAN relaxed in our DFT code, in a cell that a learned potential had quenched. A defect's structure is a minimum from a search about one site. It needn't be the lowest there, nor its charge the stable one. The cell has one defect for about 100 O, and a uniform background cancels any charge. Its O are matched to the perfect film's by the least movement, which also names any vacant site, and a distance from the defect is from the nearest of that site and its H. r²SCAN and LAK are meta-GGAs, and HSE06 is a screened hybrid. A quadrupole coupling, as NMR sees it, is C_Q = eQV_zz/h, where V_zz is the largest principal value in size of the electric field gradient at the nucleus, with the atoms at rest and no spin. η is that tensor's asymmetry, from 0 to 1, and near 1 the sign of C_Q means little. Q is 2.85783 for ²H, −25.58 for ¹⁷O, 772 for ¹¹⁵In, 107 for ⁷¹Ga and 122 for ⁶⁷Zn, in mb (Pyykkö, Mol. Phys. 116, 1328, 2018), the last good to 8%. The cores are frozen, so their polarisation is left out. The atoms described are any H, any hydroxyl's O, the nearest metal to any H on metal and, where electrons are trapped, the nearby metal or pair of metals whose spheres gain most s electrons in r²SCAN. Beside an H, those must also match the metals that hold the electrons in our DFT code. If that leaves no O or no metal, the most changed one is added, which is that within 4 Å whose 1s level the defect moves most, up or down. In, Ga and Zn count as bonded to O within 2.65, 2.35 and 2.5 Å, and to H within 2.45, 2.2 and 2.25, and H to O within 1.3. Against PySCF's r²SCAN with all electrons in 11 small molecules, the gradients at In, Ga and Zn were on average 10 to 12% too small with the usual potentials, and 2 to 4% with semicore ones, which free the next s and p shells. With either they were about 4% too small at O, and 3% too large at H. In four cells of amorphous InGaZnO₄, semicore potentials raised In's by 10%, Ga's by 9% and Zn's by 4%. No value here is corrected for that. In five defects' cells with the usual potentials, a cutoff of 600 eV or four k-points moved an element's in r²SCAN by under 1% on average. No larger cell was tried, and no second code has repeated a film. Against seven measured couplings of Zn, Ga and O in crystalline oxides and hydroxides, r²SCAN's median miss was 20%, which misses our bar of 15%, LAK's 20% and HSE06's 18%. r²SCAN's were 20 to 26% too small at three Ga, 43% at the one Zn, and up to 17% too large at three O. With semicore potentials, which we tried afterwards, its median miss was 18%. We found none at In or H, or in a film."], "members": [{"member": "cell 1, site 122, O 159 (Ga2Zn)", "note": "Its form is of a sort that usually isn't the lowest at this charge.", "r²SCAN": 2.9, "LAK": 2.7, "HSE06": 3.07}, {"member": "cell 1, site 136, O 93 (Ga3)", "note": "Its form is of a sort that usually isn't the lowest at this charge.", "r²SCAN": 5.68, "LAK": 5.27, "HSE06": 5.89}, {"member": "cell 1, site 151, O 158 (Ga3)", "note": "Its form is of a sort that usually isn't the lowest at this charge.", "r²SCAN": 5.53, "LAK": 5.14, "HSE06": 5.73}, {"member": "cell 1, site 154, O 96 (Ga3)", "note": "Its form leaves a lasting rearrangement of the film. Its form is of a sort that usually isn't the lowest at this charge.", "r²SCAN": 5.2, "LAK": 4.88, "HSE06": 5.37}, {"member": "cell 2, site 108, O 126 (Ga2Zn)", "note": "Its form leaves a lasting rearrangement of the film. Its form is of a sort that usually isn't the lowest at this charge.", "r²SCAN": 5.93, "LAK": 5.64, "HSE06": 6.01}, {"member": "cell 2, site 115, O 164 (Ga3)", "note": "Its form is of a sort that usually isn't the lowest at this charge.", "r²SCAN": 4.75, "LAK": 4.46, "HSE06": 4.93}, {"member": "cell 2, site 131, O 131 (Ga2Zn)", "note": "Its form is of a sort that usually isn't the lowest at this charge.", "r²SCAN": 4.78, "LAK": 4.5, "HSE06": 4.93}, {"member": "cell 2, site 161, O 91 (Ga3)", "note": "Its form leaves a lasting rearrangement of the film. Its form is of a sort that usually isn't the lowest at this charge.", "r²SCAN": 5.7, "LAK": 5.31, "HSE06": 5.91}, {"member": "cell 3, site 145, O 153 (Ga3)", "note": "Its form is of a sort that usually isn't the lowest at this charge.", "r²SCAN": 6.09, "LAK": 5.72, "HSE06": 6.27}, {"member": "cell 3, site 147, O 156 (Ga2Zn)", "note": "Its form is of a sort that usually isn't the lowest at this charge.", "r²SCAN": 5.45, "LAK": 5.13, "HSE06": 5.62}, {"member": "cell 3, site 162, O 91 (Ga3Zn)", "note": "Its form leaves a lasting rearrangement of the film. Its form is of a sort that usually isn't the lowest at this charge.", "r²SCAN": 3.03, "LAK": 2.87, "HSE06": 3.16}, {"member": "cell 3, site 92, O 73 (Ga2)", "note": "Its form is of a sort that usually isn't the lowest at this charge.", "r²SCAN": 4.96, "LAK": 4.69, "HSE06": 5.15}, {"member": "cell 4, site 130, O 171 (Ga3)", "note": "Its form is of a sort that usually isn't the lowest at this charge.", "r²SCAN": 6.25, "LAK": 5.88, "HSE06": 6.44}, {"member": "cell 4, site 147, O 158 (Ga3)", "note": "Its form leaves a lasting rearrangement of the film. Its form is of a sort that usually isn't the lowest at this charge.", "r²SCAN": 3.99, "LAK": 3.72, "HSE06": 4.16}, {"note": "Its form is of a sort that usually isn't the lowest at this charge."}, {"note": "Its form leaves a lasting rearrangement of the film. Its form is of a sort that usually isn't the lowest at this charge.", "r²SCAN": 4.42, "LAK": 4.13}, {"member": "cell 5, site 133, O 173 (Ga3)", "note": "Its form leaves a lasting rearrangement of the film. Its form is of a sort that usually isn't the lowest at this charge.", "r²SCAN": 4.11, "LAK": 3.93, "HSE06": 4.25}, {"member": "cell 5, site 145, O 145 (Ga3)", "note": "Its form is of a sort that usually isn't the lowest at this charge.", "r²SCAN": 5.46, "LAK": 5.2, "HSE06": 5.6}, {"member": "cell 5, site 72, O 137 (Ga3Zn)", "note": "Its form is of a sort that usually isn't the lowest at this charge.", "r²SCAN": 2.51, "LAK": 2.42, "HSE06": 2.62}, {"member": "cell 5, site 85, O 155 (Ga3)", "note": "Its form leaves a lasting rearrangement of the film. Its form is of a sort that usually isn't the lowest at this charge.", "r²SCAN": 4.12, "LAK": 3.85, "HSE06": 4.27}, {"member": "cell 6, site 113, O 73 (Ga2Zn)", "note": "Its form is of a sort that usually isn't the lowest at this charge.", "r²SCAN": 6.08, "LAK": 5.71, "HSE06": 6.28}, {"member": "cell 6, site 129, O 78 (Ga3)", "note": "Its form is of a sort that usually isn't the lowest at this charge.", "r²SCAN": 6.38, "LAK": 6.08, "HSE06": 6.53}, {"member": "cell 6, site 141, O 159 (Ga3)", "note": "Its form is of a sort that usually isn't the lowest at this charge.", "r²SCAN": 6.14, "LAK": 5.86, "HSE06": 6.31}, {"member": "cell 6, site 142, O 75 (Ga2Zn)", "note": "Its form leaves a lasting rearrangement of the film. Its form is of a sort that usually isn't the lowest at this charge.", "r²SCAN": 5.74, "LAK": 5.41, "HSE06": 5.89}, {"member": "cell 7, site 167, O 87 (Ga2Zn)", "note": "Its form leaves a lasting rearrangement of the film. Its form is of a sort that usually isn't the lowest at this charge.", "r²SCAN": 6.06, "LAK": 5.71, "HSE06": 6.21}, {"member": "cell 7, site 171, O 96 (Ga3Zn)", "note": "Its form is of a sort that usually isn't the lowest at this charge.", "r²SCAN": 4.15, "LAK": 3.94, "HSE06": 4.29}, {"member": "cell 7, site 72, O 168 (Ga3)", "note": "Its form is of a sort that usually isn't the lowest at this charge.", "r²SCAN": 3.73, "LAK": 3.47, "HSE06": 3.83}, {"member": "cell 7, site 93, O 124 (Ga3)", "note": "Its form leaves a lasting rearrangement of the film. Its form is of a sort that usually isn't the lowest at this charge.", "r²SCAN": 5.95, "LAK": 5.65, "HSE06": 6.1}, {"note": "Its form is of a sort that usually isn't the lowest at this charge.", "r²SCAN": 2.58, "LAK": 2.43, "HSE06": 2.73}, {"member": "cell 8, site 133, O 78 (Ga3)", "note": "Its form is of a sort that usually isn't the lowest at this charge.", "r²SCAN": 4.68, "LAK": 4.33, "HSE06": 4.87}, {"member": "cell 8, site 146, O 76 (Ga3Zn)", "note": "Its form is of a sort that usually isn't the lowest at this charge.", "r²SCAN": 3.9, "LAK": 3.78, "HSE06": 3.97}, {"member": "cell 8, site 161, O 148 (Ga2Zn)", "note": "Its form is of a sort that usually isn't the lowest at this charge.", "r²SCAN": 4.76, "LAK": 4.51, "HSE06": 4.91}]}, {"quantity": "the size of ¹⁷O's C_Q at a hydroxyl's O at charge +1, in MHz", "methods_and_checks": ["Plane-wave PAW DFT in VASP 6.6.1, with the potentials In_d, Ga_d_GW, Zn, O and H, at 450 eV, in a periodic amorphous cell of about 72 metal atoms, made self-consistent at the one k-point (¼, ¼, ¼). Each run begins with a rough one in PBEsol, which in a charged cell gives a BRMIX warning, as it starts from neutral atoms. Every run is a single point at a structure that r²SCAN relaxed in our DFT code, in a cell that a learned potential had quenched. A defect's structure is a minimum from a search about one site. It needn't be the lowest there, nor its charge the stable one. The cell has one defect for about 100 O, and a uniform background cancels any charge. Its O are matched to the perfect film's by the least movement, which also names any vacant site, and a distance from the defect is from the nearest of that site and its H. r²SCAN and LAK are meta-GGAs, and HSE06 is a screened hybrid. A quadrupole coupling, as NMR sees it, is C_Q = eQV_zz/h, where V_zz is the largest principal value in size of the electric field gradient at the nucleus, with the atoms at rest and no spin. η is that tensor's asymmetry, from 0 to 1, and near 1 the sign of C_Q means little. Q is 2.85783 for ²H, −25.58 for ¹⁷O, 772 for ¹¹⁵In, 107 for ⁷¹Ga and 122 for ⁶⁷Zn, in mb (Pyykkö, Mol. Phys. 116, 1328, 2018), the last good to 8%. The cores are frozen, so their polarisation is left out. The atoms described are any H, any hydroxyl's O, the nearest metal to any H on metal and, where electrons are trapped, the nearby metal or pair of metals whose spheres gain most s electrons in r²SCAN. Beside an H, those must also match the metals that hold the electrons in our DFT code. If that leaves no O or no metal, the most changed one is added, which is that within 4 Å whose 1s level the defect moves most, up or down. In, Ga and Zn count as bonded to O within 2.65, 2.35 and 2.5 Å, and to H within 2.45, 2.2 and 2.25, and H to O within 1.3. Against PySCF's r²SCAN with all electrons in 11 small molecules, the gradients at In, Ga and Zn were on average 10 to 12% too small with the usual potentials, and 2 to 4% with semicore ones, which free the next s and p shells. With either they were about 4% too small at O, and 3% too large at H. In four cells of amorphous InGaZnO₄, semicore potentials raised In's by 10%, Ga's by 9% and Zn's by 4%. No value here is corrected for that. In five defects' cells with the usual potentials, a cutoff of 600 eV or four k-points moved an element's in r²SCAN by under 1% on average. No larger cell was tried, and no second code has repeated a film. Against seven measured couplings of Zn, Ga and O in crystalline oxides and hydroxides, r²SCAN's median miss was 20%, which misses our bar of 15%, LAK's 20% and HSE06's 18%. r²SCAN's were 20 to 26% too small at three Ga, 43% at the one Zn, and up to 17% too large at three O. With semicore potentials, which we tried afterwards, its median miss was 18%. We found none at In or H, or in a film."], "members": [{"member": "cell 1, site 122, O 159 (Ga3)", "note": "Its form leaves a lasting rearrangement of the film.", "r²SCAN": 5.59, "LAK": 5.89, "HSE06": 5.59}, {"member": "cell 1, site 136, O 127 (Ga2)", "note": "Its form leaves a lasting rearrangement of the film.", "r²SCAN": 7.9, "LAK": 7.67, "HSE06": 8.03}, {"member": "cell 1, site 151, O 168 (Ga2)", "r²SCAN": 5.46, "LAK": 5.55, "HSE06": 5.64}, {"member": "cell 1, site 154, O 117 (GaZn)", "note": "Its form leaves a lasting rearrangement of the film.", "r²SCAN": 7.27, "LAK": 7.33, "HSE06": 7.4}, {"member": "cell 2, site 108, O 134 (Ga2)", "r²SCAN": 4.22, "LAK": 4.05, "HSE06": 4.39}, {"member": "cell 2, site 115, O 101 (Ga2)", "r²SCAN": 5.93, "LAK": 6.19, "HSE06": 5.95}, {"member": "cell 2, site 131, O 109 (Ga2)", "r²SCAN": 6.27, "LAK": 6.42, "HSE06": 6.31}, {"member": "cell 2, site 161, O 153 (Ga2Zn)", "r²SCAN": 6.07, "LAK": 6.43, "HSE06": 6.06}, {"member": "cell 3, site 145, O 94 (Ga2)", "note": "Its form leaves a lasting rearrangement of the film.", "r²SCAN": 6.75, "HSE06": 6.93}, {"member": "cell 3, site 147, O 173 (GaZn)", "r²SCAN": 6.53, "LAK": 6.38, "HSE06": 6.66}, {"member": "cell 3, site 162, O 166 (Ga2)", "r²SCAN": 6.83, "LAK": 6.63, "HSE06": 6.99}, {"member": "cell 3, site 92, O 90 (Ga2)", "r²SCAN": 8.29, "LAK": 8.06, "HSE06": 8.41}, {"member": "cell 4, site 130, O 90 (Ga2)", "note": "Its form lies over another that a wider search found at its site.", "r²SCAN": 8.1, "LAK": 7.97, "HSE06": 8.18}, {"member": "cell 4, site 147, O 137 (Ga2)", "note": "Its form lies over another that a wider search found at its site.", "r²SCAN": 5.59, "LAK": 5.56, "HSE06": 5.69}, {"r²SCAN": 7.09, "HSE06": 7.26}, {"note": "Its form lies over another that a wider search found at its site.", "r²SCAN": 6.61, "LAK": 6.79, "HSE06": 6.66}, {"note": "Its form leaves a lasting rearrangement of the film.", "r²SCAN": 6.52, "LAK": 6.29, "HSE06": 6.66}, {"member": "cell 5, site 133, O 116 (Ga2Zn)", "note": "Its form leaves a lasting rearrangement of the film.", "r²SCAN": 6.34, "LAK": 6.74, "HSE06": 6.27}, {"member": "cell 5, site 145, O 86 (Ga2)", "r²SCAN": 7.18, "LAK": 6.98, "HSE06": 7.34}, {"member": "cell 5, site 72, O 77 (Ga2)", "r²SCAN": 7.6, "LAK": 7.3, "HSE06": 7.75}, {"member": "cell 5, site 85, O 135 (Ga2)", "r²SCAN": 5.37, "LAK": 5.24, "HSE06": 5.51}, {"member": "cell 6, site 113, O 168 (GaZn2)", "r²SCAN": 3.52, "LAK": 3.81, "HSE06": 3.57}, {"member": "cell 6, site 129, O 95 (Ga2)", "r²SCAN": 5.92, "LAK": 5.83, "HSE06": 6.03}, {"member": "cell 6, site 141, O 108 (Ga2)", "r²SCAN": 5.08, "LAK": 4.95, "HSE06": 5.21}, {"member": "cell 6, site 142, O 155 (Ga2Zn)", "r²SCAN": 7.21, "LAK": 7.09, "HSE06": 7.33}, {"member": "cell 7, site 167, O 143 (Ga2)", "r²SCAN": 7.59, "LAK": 7.41, "HSE06": 7.73}, {"member": "cell 7, site 171, O 148 (Ga2)", "note": "Its form leaves a lasting rearrangement of the film.", "r²SCAN": 7.1, "LAK": 6.91, "HSE06": 7.21}, {"member": "cell 7, site 72, O 99 (Ga2)", "note": "Its form leaves a lasting rearrangement of the film.", "r²SCAN": 7.34, "LAK": 7.2, "HSE06": 7.44}, {"member": "cell 7, site 93, O 130 (Ga2)", "r²SCAN": 6.7, "LAK": 6.49, "HSE06": 6.82}, {"member": "cell 8, site 132, O 130 (Ga2)", "r²SCAN": 7.96, "LAK": 7.72, "HSE06": 8.09}, {"member": "cell 8, site 133, O 140 (Ga2)", "note": "Its form lies over another that a wider search found at its site.", "r²SCAN": 6.01, "LAK": 5.95, "HSE06": 6.08}, {"member": "cell 8, site 146, O 112 (GaZn)", "r²SCAN": 5.96, "LAK": 6.09, "HSE06": 6.04}, {"member": "cell 8, site 161, O 148 (GaZn)", "r²SCAN": 5.93, "LAK": 5.67, "HSE06": 6.12}]}, {"quantity": "the size of ¹⁷O's C_Q at a hydroxyl's O at charge −1 (with two electrons trapped on metals), in MHz", "methods_and_checks": ["Plane-wave PAW DFT in VASP 6.6.1, with the potentials In_d, Ga_d_GW, Zn, O and H, at 450 eV, in a periodic amorphous cell of about 72 metal atoms, made self-consistent at the one k-point (¼, ¼, ¼). Each run begins with a rough one in PBEsol, which in a charged cell gives a BRMIX warning, as it starts from neutral atoms. Every run is a single point at a structure that r²SCAN relaxed in our DFT code, in a cell that a learned potential had quenched. A defect's structure is a minimum from a search about one site. It needn't be the lowest there, nor its charge the stable one. The cell has one defect for about 100 O, and a uniform background cancels any charge. Its O are matched to the perfect film's by the least movement, which also names any vacant site, and a distance from the defect is from the nearest of that site and its H. r²SCAN and LAK are meta-GGAs, and HSE06 is a screened hybrid. A quadrupole coupling, as NMR sees it, is C_Q = eQV_zz/h, where V_zz is the largest principal value in size of the electric field gradient at the nucleus, with the atoms at rest and no spin. η is that tensor's asymmetry, from 0 to 1, and near 1 the sign of C_Q means little. Q is 2.85783 for ²H, −25.58 for ¹⁷O, 772 for ¹¹⁵In, 107 for ⁷¹Ga and 122 for ⁶⁷Zn, in mb (Pyykkö, Mol. Phys. 116, 1328, 2018), the last good to 8%. The cores are frozen, so their polarisation is left out. The atoms described are any H, any hydroxyl's O, the nearest metal to any H on metal and, where electrons are trapped, the nearby metal or pair of metals whose spheres gain most s electrons in r²SCAN. Beside an H, those must also match the metals that hold the electrons in our DFT code. If that leaves no O or no metal, the most changed one is added, which is that within 4 Å whose 1s level the defect moves most, up or down. In, Ga and Zn count as bonded to O within 2.65, 2.35 and 2.5 Å, and to H within 2.45, 2.2 and 2.25, and H to O within 1.3. Against PySCF's r²SCAN with all electrons in 11 small molecules, the gradients at In, Ga and Zn were on average 10 to 12% too small with the usual potentials, and 2 to 4% with semicore ones, which free the next s and p shells. With either they were about 4% too small at O, and 3% too large at H. In four cells of amorphous InGaZnO₄, semicore potentials raised In's by 10%, Ga's by 9% and Zn's by 4%. No value here is corrected for that. In five defects' cells with the usual potentials, a cutoff of 600 eV or four k-points moved an element's in r²SCAN by under 1% on average. No larger cell was tried, and no second code has repeated a film. Against seven measured couplings of Zn, Ga and O in crystalline oxides and hydroxides, r²SCAN's median miss was 20%, which misses our bar of 15%, LAK's 20% and HSE06's 18%. r²SCAN's were 20 to 26% too small at three Ga, 43% at the one Zn, and up to 17% too large at three O. With semicore potentials, which we tried afterwards, its median miss was 18%. We found none at In or H, or in a film."], "members": [{"member": "cell 1, site 122, O 84 (Ga2)", "note": "Its form leaves a lasting rearrangement of the film. Its form is of a sort that in HSE06 is almost never as stable as charge +1, except in Ga-rich films with no In.", "r²SCAN": 6.25, "LAK": 6.55, "HSE06": 6.3}, {"member": "cell 1, site 136, O 93 (Ga2)", "note": "Its form lies over another that a wider search found at its site. Its form is of a sort that in HSE06 is almost never as stable as charge +1, except in Ga-rich films with no In.", "r²SCAN": 7.9, "LAK": 7.75, "HSE06": 7.98}, {"member": "cell 1, site 136, from a search of the whole cell, O 133 (GaZn2)", "note": "Its form is of a sort that in HSE06 is almost never as stable as charge +1, except in Ga-rich films with no In.", "r²SCAN": 6.26, "LAK": 6.56, "HSE06": 6.28}, {"member": "cell 1, site 151, O 92 (GaZn)", "note": "Its form is of a sort that in HSE06 is almost never as stable as charge +1, except in Ga-rich films with no In.", "r²SCAN": 6.97, "LAK": 7.13, "HSE06": 7.05}, {"member": "cell 1, site 154, O 109 (Ga2)", "note": "Its form is shallow in r²SCAN, and may ionise in a larger cell. Its form leaves a lasting rearrangement of the film. Its form is of a sort that in HSE06 is almost never as stable as charge +1, except in Ga-rich films with no In.", "r²SCAN": 7.07, "LAK": 6.91, "HSE06": 7.19}, {"member": "cell 2, site 108, O 104 (GaZn)", "note": "Its form leaves a lasting rearrangement of the film. Its form is of a sort that in HSE06 is almost never as stable as charge +1, except in Ga-rich films with no In.", "r²SCAN": 6.98, "LAK": 7.14, "HSE06": 7.07}, {"member": "cell 2, site 115, O 134 (Ga2)", "note": "Its form is of a sort that in HSE06 is almost never as stable as charge +1, except in Ga-rich films with no In.", "r²SCAN": 6.41, "LAK": 6.58, "HSE06": 6.5}, {"member": "cell 2, site 131, O 98 (Ga3)", "note": "Its form is of a sort that in HSE06 is almost never as stable as charge +1, except in Ga-rich films with no In.", "r²SCAN": 6.89, "LAK": 7.13, "HSE06": 6.85}, {"member": "cell 2, site 161, O 153 (GaZn)", "note": "Its form leaves a lasting rearrangement of the film. Its form is of a sort that in HSE06 is almost never as stable as charge +1, except in Ga-rich films with no In.", "r²SCAN": 7.92, "LAK": 7.76, "HSE06": 8.01}, {"member": "cell 3, site 145, O 94 (Ga2)", "note": "Its form leaves a lasting rearrangement of the film. Its form is of a sort that in HSE06 is almost never as stable as charge +1, except in Ga-rich films with no In.", "r²SCAN": 6.51, "LAK": 6.7, "HSE06": 6.57}, {"member": "cell 3, site 147, O 86 (Ga2)", "note": "Its form leaves a lasting rearrangement of the film. Its form lies over another that a wider search found at its site. Its form is of a sort that in HSE06 is almost never as stable as charge +1, except in Ga-rich films with no In.", "HSE06": 6.95}, {"member": "cell 3, site 162, O 94 (Ga2)", "note": "Its form leaves a lasting rearrangement of the film. Its form is of a sort that in HSE06 is almost never as stable as charge +1, except in Ga-rich films with no In.", "r²SCAN": 4.66, "LAK": 4.84, "HSE06": 4.72}, {"member": "cell 3, site 92, O 130 (Ga2)", "note": "Its form leaves a lasting rearrangement of the film. Its form is of a sort that in HSE06 is almost never as stable as charge +1, except in Ga-rich films with no In.", "r²SCAN": 5.51, "LAK": 5.63, "HSE06": 5.49}, {"member": "cell 4, site 130, O 119 (Ga2Zn)", "note": "Its form is of a sort that in HSE06 is almost never as stable as charge +1, except in Ga-rich films with no In.", "r²SCAN": 6.37, "LAK": 6.64, "HSE06": 6.41}, {"member": "cell 4, site 147, O 158 (GaZn)", "note": "Its form lies over another that a wider search found at its site. Its form is of a sort that in HSE06 is almost never as stable as charge +1, except in Ga-rich films with no In.", "r²SCAN": 6.43, "LAK": 6.3, "HSE06": 6.56}, {"member": "cell 4, site 147, from a search of the whole cell, O 149 (GaZn)", "note": "Its form leaves a lasting rearrangement of the film. Its form is of a sort that in HSE06 is almost never as stable as charge +1, except in Ga-rich films with no In.", "r²SCAN": 7.33, "LAK": 7.59, "HSE06": 7.35}, {"note": "Its form leaves a lasting rearrangement of the film. Its form is of a sort that in HSE06 is almost never as stable as charge +1, except in Ga-rich films with no In.", "r²SCAN": 4.9, "LAK": 5.24, "HSE06": 4.94}, {"note": "Its form is of a sort that in HSE06 is almost never as stable as charge +1, except in Ga-rich films with no In."}, {"member": "cell 5, site 133, O 160 (Ga2)", "note": "Its form leaves a lasting rearrangement of the film. Its form is of a sort that in HSE06 is almost never as stable as charge +1, except in Ga-rich films with no In.", "r²SCAN": 7.24, "LAK": 7.51, "HSE06": 7.21}, {"member": "cell 5, site 145, O 145 (Ga2)", "note": "Its form leaves a lasting rearrangement of the film. Its form is of a sort that in HSE06 is almost never as stable as charge +1, except in Ga-rich films with no In.", "r²SCAN": 6.76, "LAK": 7.0, "HSE06": 6.77}, {"member": "cell 5, site 72, O 77 (Ga2)", "note": "Its form is of a sort that in HSE06 is almost never as stable as charge +1, except in Ga-rich films with no In.", "r²SCAN": 6.41, "LAK": 6.61, "HSE06": 6.51}, {"note": "Its form leaves a lasting rearrangement of the film. Its form is of a sort that in HSE06 is almost never as stable as charge +1, except in Ga-rich films with no In.", "r²SCAN": 7.69, "LAK": 7.6, "HSE06": 7.7}, {"member": "cell 6, site 113, O 168 (GaZn2)", "note": "Its form leaves a lasting rearrangement of the film. Its form is of a sort that in HSE06 is almost never as stable as charge +1, except in Ga-rich films with no In.", "r²SCAN": 3.3, "LAK": 3.53, "HSE06": 3.35}, {"member": "cell 6, site 129, O 127 (GaZn)", "note": "Its form is of a sort that in HSE06 is almost never as stable as charge +1, except in Ga-rich films with no In.", "r²SCAN": 5.89, "LAK": 6.18, "HSE06": 5.93}, {"member": "cell 6, site 141, O 108 (Ga2)", "note": "Its form is of a sort that in HSE06 is almost never as stable as charge +1, except in Ga-rich films with no In.", "r²SCAN": 7.27, "LAK": 7.1, "HSE06": 7.41}, {"member": "cell 6, site 142, O 82 (Ga2)", "note": "Its form lies over another that a wider search found at its site. Its form is of a sort that in HSE06 is almost never as stable as charge +1, except in Ga-rich films with no In.", "r²SCAN": 5.96, "LAK": 5.76, "HSE06": 6.1}, {"member": "cell 6, site 142, from a search of the whole cell, O 155 (Ga2Zn)", "note": "Its form leaves a lasting rearrangement of the film. Its form is of a sort that in HSE06 is almost never as stable as charge +1, except in Ga-rich films with no In.", "r²SCAN": 5.31, "LAK": 5.29, "HSE06": 5.41}, {"member": "cell 7, site 167, O 143 (Ga2)", "note": "Its form leaves a lasting rearrangement of the film. Its form is of a sort that in HSE06 is almost never as stable as charge +1, except in Ga-rich films with no In.", "r²SCAN": 7.08, "LAK": 6.92, "HSE06": 7.22}, {"member": "cell 7, site 171, O 142 (Ga2Zn)", "note": "Its form leaves a lasting rearrangement of the film. Its form is of a sort that in HSE06 is almost never as stable as charge +1, except in Ga-rich films with no In.", "r²SCAN": 4.31, "LAK": 4.59, "HSE06": 4.39}, {"member": "cell 7, site 72, O 75 (Ga2)", "note": "Its form leaves a lasting rearrangement of the film. Its form is of a sort that in HSE06 is almost never as stable as charge +1, except in Ga-rich films with no In.", "r²SCAN": 7.27, "LAK": 7.17, "HSE06": 7.36}, {"member": "cell 7, site 93, O 121 (Ga2)", "note": "Its form leaves a lasting rearrangement of the film. Its form is of a sort that in HSE06 is almost never as stable as charge +1, except in Ga-rich films with no In.", "r²SCAN": 6.42, "LAK": 6.64, "HSE06": 6.43}, {"member": "cell 8, site 132, O 119 (Ga2Zn)", "note": "Its form is of a sort that in HSE06 is almost never as stable as charge +1, except in Ga-rich films with no In.", "r²SCAN": 4.29, "LAK": 4.31, "HSE06": 4.35}, {"member": "cell 8, site 133, O 142 (Ga2Zn)", "note": "Its form leaves a lasting rearrangement of the film. Its form lies over another that a wider search found at its site. Its form is of a sort that in HSE06 is almost never as stable as charge +1, except in Ga-rich films with no In.", "r²SCAN": 3.81, "LAK": 4.06, "HSE06": 3.86}, {"member": "cell 8, site 133, from a search of the whole cell, O 142 (GaZn)", "note": "Its form is of a sort that in HSE06 is almost never as stable as charge +1, except in Ga-rich films with no In.", "r²SCAN": 7.98, "LAK": 7.73, "HSE06": 8.1}, {"member": "cell 8, site 146, O 105 (Ga2)", "note": "Its form is of a sort that in HSE06 is almost never as stable as charge +1, except in Ga-rich films with no In. Its form relaxes to another structure in HSE06.", "r²SCAN": 6.32, "LAK": 6.19, "HSE06": 6.43}, {"member": "cell 8, site 161, O 148 (Ga2)", "note": "Its form is of a sort that in HSE06 is almost never as stable as charge +1, except in Ga-rich films with no In.", "r²SCAN": 5.95, "LAK": 5.89, "HSE06": 6.09}]}, {"quantity": "the size of ⁶⁷Zn's C_Q at the most changed metal within 4 Å at charge +1, in MHz", "methods_and_checks": ["Plane-wave PAW DFT in VASP 6.6.1, with the potentials In_d, Ga_d_GW, Zn, O and H, at 450 eV, in a periodic amorphous cell of about 72 metal atoms, made self-consistent at the one k-point (¼, ¼, ¼). Each run begins with a rough one in PBEsol, which in a charged cell gives a BRMIX warning, as it starts from neutral atoms. Every run is a single point at a structure that r²SCAN relaxed in our DFT code, in a cell that a learned potential had quenched. A defect's structure is a minimum from a search about one site. It needn't be the lowest there, nor its charge the stable one. The cell has one defect for about 100 O, and a uniform background cancels any charge. Its O are matched to the perfect film's by the least movement, which also names any vacant site, and a distance from the defect is from the nearest of that site and its H. r²SCAN and LAK are meta-GGAs, and HSE06 is a screened hybrid. A quadrupole coupling, as NMR sees it, is C_Q = eQV_zz/h, where V_zz is the largest principal value in size of the electric field gradient at the nucleus, with the atoms at rest and no spin. η is that tensor's asymmetry, from 0 to 1, and near 1 the sign of C_Q means little. Q is 2.85783 for ²H, −25.58 for ¹⁷O, 772 for ¹¹⁵In, 107 for ⁷¹Ga and 122 for ⁶⁷Zn, in mb (Pyykkö, Mol. Phys. 116, 1328, 2018), the last good to 8%. The cores are frozen, so their polarisation is left out. The atoms described are any H, any hydroxyl's O, the nearest metal to any H on metal and, where electrons are trapped, the nearby metal or pair of metals whose spheres gain most s electrons in r²SCAN. Beside an H, those must also match the metals that hold the electrons in our DFT code. If that leaves no O or no metal, the most changed one is added, which is that within 4 Å whose 1s level the defect moves most, up or down. In, Ga and Zn count as bonded to O within 2.65, 2.35 and 2.5 Å, and to H within 2.45, 2.2 and 2.25, and H to O within 1.3. Against PySCF's r²SCAN with all electrons in 11 small molecules, the gradients at In, Ga and Zn were on average 10 to 12% too small with the usual potentials, and 2 to 4% with semicore ones, which free the next s and p shells. With either they were about 4% too small at O, and 3% too large at H. In four cells of amorphous InGaZnO₄, semicore potentials raised In's by 10%, Ga's by 9% and Zn's by 4%. No value here is corrected for that. In five defects' cells with the usual potentials, a cutoff of 600 eV or four k-points moved an element's in r²SCAN by under 1% on average. No larger cell was tried, and no second code has repeated a film. Against seven measured couplings of Zn, Ga and O in crystalline oxides and hydroxides, r²SCAN's median miss was 20%, which misses our bar of 15%, LAK's 20% and HSE06's 18%. r²SCAN's were 20 to 26% too small at three Ga, 43% at the one Zn, and up to 17% too large at three O. With semicore potentials, which we tried afterwards, its median miss was 18%. We found none at In or H, or in a film."], "members": [{"member": "cell 1, site 122, Zn 71 (4 O)", "note": "Its form leaves a lasting rearrangement of the film.", "r²SCAN": 18.7, "LAK": 18.9, "HSE06": 18.9}, {"member": "cell 1, site 151, Zn 63 (3 O)", "r²SCAN": 45.7, "LAK": 46.7, "HSE06": 46.2}, {"member": "cell 1, site 154, Zn 63 (5 O)", "note": "Its form leaves a lasting rearrangement of the film.", "r²SCAN": 13.7, "LAK": 13.8, "HSE06": 13.8}, {"member": "cell 2, site 131, Zn 60 (3 O)", "r²SCAN": 43.4, "LAK": 44.2, "HSE06": 44.2}, {"member": "cell 3, site 147, Zn 64 (4 O)", "r²SCAN": 25.5, "LAK": 25.9, "HSE06": 26.4}, {"member": "cell 3, site 162, Zn 71 (4 O)", "r²SCAN": 38.0, "LAK": 38.3, "HSE06": 39.7}, {"note": "Its form leaves a lasting rearrangement of the film.", "r²SCAN": 14.3, "LAK": 14.6, "HSE06": 14.8}, {"member": "cell 5, site 133, Zn 69 (4 O)", "note": "Its form leaves a lasting rearrangement of the film.", "r²SCAN": 25.2, "LAK": 25.8, "HSE06": 25.8}, {"member": "cell 5, site 85, Zn 60 (3 O)", "r²SCAN": 37.5, "LAK": 38.0, "HSE06": 37.7}, {"member": "cell 6, site 142, Zn 63 (5 O)", "r²SCAN": 12.0, "LAK": 12.3, "HSE06": 12.0}, {"member": "cell 8, site 161, Zn 65 (4 O)", "r²SCAN": 18.4, "LAK": 18.6, "HSE06": 18.8}], "agreement": {"margin": 0.2, "all methods": {"on_each_member's_sign": {"agree": 11, "disagree": 0}, "on_each_pair's_order": {"disagree": 0, "too_close_to_tell": 2}}, "LAK against r²SCAN": {"on_each_member's_sign": {"agree": 11, "disagree": 0}, "on_each_pair's_order": {"agree": 54, "disagree": 0, "too_close_to_tell": 1}, "mean_difference": 0.427, "mean_absolute_difference_as_percent_of_the_mean_size": 1.6, "mean_absolute_difference_in_changes_between_members_as_percent_of_their_mean_size": 2.1}, "HSE06 against r²SCAN": {"on_each_member's_sign": {"agree": 11, "disagree": 0}, "on_each_pair's_order": {"agree": 54, "disagree": 0, "too_close_to_tell": 1}, "mean_difference": 0.536, "mean_absolute_difference_as_percent_of_the_mean_size": 2.0, "mean_absolute_difference_in_changes_between_members_as_percent_of_their_mean_size": 3.6}}}, {"quantity": "the size of ⁷¹Ga's C_Q at the most changed metal within 4 Å at charge +1, in MHz", "methods_and_checks": ["Plane-wave PAW DFT in VASP 6.6.1, with the potentials In_d, Ga_d_GW, Zn, O and H, at 450 eV, in a periodic amorphous cell of about 72 metal atoms, made self-consistent at the one k-point (¼, ¼, ¼). Each run begins with a rough one in PBEsol, which in a charged cell gives a BRMIX warning, as it starts from neutral atoms. Every run is a single point at a structure that r²SCAN relaxed in our DFT code, in a cell that a learned potential had quenched. A defect's structure is a minimum from a search about one site. It needn't be the lowest there, nor its charge the stable one. The cell has one defect for about 100 O, and a uniform background cancels any charge. Its O are matched to the perfect film's by the least movement, which also names any vacant site, and a distance from the defect is from the nearest of that site and its H. r²SCAN and LAK are meta-GGAs, and HSE06 is a screened hybrid. A quadrupole coupling, as NMR sees it, is C_Q = eQV_zz/h, where V_zz is the largest principal value in size of the electric field gradient at the nucleus, with the atoms at rest and no spin. η is that tensor's asymmetry, from 0 to 1, and near 1 the sign of C_Q means little. Q is 2.85783 for ²H, −25.58 for ¹⁷O, 772 for ¹¹⁵In, 107 for ⁷¹Ga and 122 for ⁶⁷Zn, in mb (Pyykkö, Mol. Phys. 116, 1328, 2018), the last good to 8%. The cores are frozen, so their polarisation is left out. The atoms described are any H, any hydroxyl's O, the nearest metal to any H on metal and, where electrons are trapped, the nearby metal or pair of metals whose spheres gain most s electrons in r²SCAN. Beside an H, those must also match the metals that hold the electrons in our DFT code. If that leaves no O or no metal, the most changed one is added, which is that within 4 Å whose 1s level the defect moves most, up or down. In, Ga and Zn count as bonded to O within 2.65, 2.35 and 2.5 Å, and to H within 2.45, 2.2 and 2.25, and H to O within 1.3. Against PySCF's r²SCAN with all electrons in 11 small molecules, the gradients at In, Ga and Zn were on average 10 to 12% too small with the usual potentials, and 2 to 4% with semicore ones, which free the next s and p shells. With either they were about 4% too small at O, and 3% too large at H. In four cells of amorphous InGaZnO₄, semicore potentials raised In's by 10%, Ga's by 9% and Zn's by 4%. No value here is corrected for that. In five defects' cells with the usual potentials, a cutoff of 600 eV or four k-points moved an element's in r²SCAN by under 1% on average. No larger cell was tried, and no second code has repeated a film. Against seven measured couplings of Zn, Ga and O in crystalline oxides and hydroxides, r²SCAN's median miss was 20%, which misses our bar of 15%, LAK's 20% and HSE06's 18%. r²SCAN's were 20 to 26% too small at three Ga, 43% at the one Zn, and up to 17% too large at three O. With semicore potentials, which we tried afterwards, its median miss was 18%. We found none at In or H, or in a film."], "members": [{"member": "cell 1, site 136, Ga 4 (5 O)", "note": "Its form leaves a lasting rearrangement of the film.", "r²SCAN": 17.2, "LAK": 17.3, "HSE06": 18.0}, {"member": "cell 2, site 108, Ga 12 (5 O)", "r²SCAN": 10.0, "LAK": 10.2, "HSE06": 10.3}, {"member": "cell 2, site 115, Ga 58 (4 O)", "r²SCAN": 20.5, "LAK": 20.5, "HSE06": 20.9}, {"member": "cell 2, site 161, Ga 33 (5 O)", "r²SCAN": 16.1, "LAK": 16.3, "HSE06": 16.7}, {"member": "cell 3, site 145, Ga 48 (4 O)", "note": "Its form leaves a lasting rearrangement of the film.", "r²SCAN": 13.7, "LAK": 13.7, "HSE06": 14.3}, {"member": "cell 3, site 92, Ga 51 (4 O)", "r²SCAN": 24.1, "LAK": 24.2, "HSE06": 25.0}, {"member": "cell 4, site 130, Ga 55 (4 O)", "note": "Its form lies over another that a wider search found at its site.", "r²SCAN": 15.2, "LAK": 15.1, "HSE06": 15.7}, {"member": "cell 4, site 147, Ga 50 (4 O)", "note": "Its form lies over another that a wider search found at its site.", "r²SCAN": 28.0, "LAK": 28.2, "HSE06": 29.1}, {"r²SCAN": 11.0, "LAK": 11.2, "HSE06": 11.3}, {"note": "Its form lies over another that a wider search found at its site.", "r²SCAN": 14.0, "LAK": 14.1, "HSE06": 14.7}, {"member": "cell 5, site 145, Ga 54 (4 O)", "r²SCAN": 31.8, "LAK": 32.0, "HSE06": 33.2}, {"member": "cell 5, site 72, Ga 17 (4 O)", "r²SCAN": 15.4, "LAK": 15.3, "HSE06": 15.8}, {"member": "cell 6, site 113, Ga 17 (4 O)", "r²SCAN": 17.2, "LAK": 17.3, "HSE06": 17.8}, {"member": "cell 6, site 129, Ga 59 (4 O)", "r²SCAN": 21.1, "LAK": 21.6, "HSE06": 21.9}, {"member": "cell 6, site 141, Ga 22 (4 O)", "r²SCAN": 21.8, "LAK": 22.0, "HSE06": 22.7}, {"member": "cell 7, site 167, Ga 25 (4 O)", "r²SCAN": 28.3, "LAK": 28.5, "HSE06": 29.5}, {"member": "cell 7, site 171, Ga 52 (4 O)", "note": "Its form leaves a lasting rearrangement of the film.", "r²SCAN": 16.4, "LAK": 16.5, "HSE06": 17.1}, {"member": "cell 7, site 72, Ga 19 (5 O)", "note": "Its form leaves a lasting rearrangement of the film.", "r²SCAN": 19.4, "LAK": 19.6, "HSE06": 20.1}, {"member": "cell 7, site 93, Ga 59 (5 O)", "r²SCAN": 24.7, "LAK": 24.7, "HSE06": 25.4}, {"member": "cell 8, site 132, Ga 39 (4 O)", "r²SCAN": 14.8, "LAK": 14.9, "HSE06": 15.4}, {"member": "cell 8, site 133, Ga 4 (4 O)", "note": "Its form lies over another that a wider search found at its site.", "r²SCAN": 24.0, "LAK": 24.0, "HSE06": 24.9}, {"member": "cell 8, site 146, Ga 33 (4 O)", "r²SCAN": 32.8, "LAK": 33.1, "HSE06": 33.8}], "agreement": {"margin": 0.2, "all methods": {"on_each_member's_sign": {"agree": 22, "disagree": 0}, "on_each_pair's_order": {"agree": 226, "disagree": 0, "too_close_to_tell": 5}}, "LAK against r²SCAN": {"on_each_member's_sign": {"agree": 22, "disagree": 0}, "on_each_pair's_order": {"agree": 226, "disagree": 0, "too_close_to_tell": 5}, "mean_difference": 0.127, "mean_absolute_difference_as_percent_of_the_mean_size": 0.7, "mean_absolute_difference_in_changes_between_members_as_percent_of_their_mean_size": 2.0}, "HSE06 against r²SCAN": {"on_each_member's_sign": {"agree": 22, "disagree": 0}, "on_each_pair's_order": {"agree": 228, "disagree": 0, "too_close_to_tell": 3}, "mean_difference": 0.732, "mean_absolute_difference_as_percent_of_the_mean_size": 3.7, "mean_absolute_difference_in_changes_between_members_as_percent_of_their_mean_size": 4.4}}}, {"quantity": "the size of ⁶⁷Zn's C_Q at a metal with a share of the trapped electrons at charge −1 (with two electrons trapped on metals), in MHz", "methods_and_checks": ["Plane-wave PAW DFT in VASP 6.6.1, with the potentials In_d, Ga_d_GW, Zn, O and H, at 450 eV, in a periodic amorphous cell of about 72 metal atoms, made self-consistent at the one k-point (¼, ¼, ¼). Each run begins with a rough one in PBEsol, which in a charged cell gives a BRMIX warning, as it starts from neutral atoms. Every run is a single point at a structure that r²SCAN relaxed in our DFT code, in a cell that a learned potential had quenched. A defect's structure is a minimum from a search about one site. It needn't be the lowest there, nor its charge the stable one. The cell has one defect for about 100 O, and a uniform background cancels any charge. Its O are matched to the perfect film's by the least movement, which also names any vacant site, and a distance from the defect is from the nearest of that site and its H. r²SCAN and LAK are meta-GGAs, and HSE06 is a screened hybrid. A quadrupole coupling, as NMR sees it, is C_Q = eQV_zz/h, where V_zz is the largest principal value in size of the electric field gradient at the nucleus, with the atoms at rest and no spin. η is that tensor's asymmetry, from 0 to 1, and near 1 the sign of C_Q means little. Q is 2.85783 for ²H, −25.58 for ¹⁷O, 772 for ¹¹⁵In, 107 for ⁷¹Ga and 122 for ⁶⁷Zn, in mb (Pyykkö, Mol. Phys. 116, 1328, 2018), the last good to 8%. The cores are frozen, so their polarisation is left out. The atoms described are any H, any hydroxyl's O, the nearest metal to any H on metal and, where electrons are trapped, the nearby metal or pair of metals whose spheres gain most s electrons in r²SCAN. Beside an H, those must also match the metals that hold the electrons in our DFT code. If that leaves no O or no metal, the most changed one is added, which is that within 4 Å whose 1s level the defect moves most, up or down. In, Ga and Zn count as bonded to O within 2.65, 2.35 and 2.5 Å, and to H within 2.45, 2.2 and 2.25, and H to O within 1.3. Against PySCF's r²SCAN with all electrons in 11 small molecules, the gradients at In, Ga and Zn were on average 10 to 12% too small with the usual potentials, and 2 to 4% with semicore ones, which free the next s and p shells. With either they were about 4% too small at O, and 3% too large at H. In four cells of amorphous InGaZnO₄, semicore potentials raised In's by 10%, Ga's by 9% and Zn's by 4%. No value here is corrected for that. In five defects' cells with the usual potentials, a cutoff of 600 eV or four k-points moved an element's in r²SCAN by under 1% on average. No larger cell was tried, and no second code has repeated a film. Against seven measured couplings of Zn, Ga and O in crystalline oxides and hydroxides, r²SCAN's median miss was 20%, which misses our bar of 15%, LAK's 20% and HSE06's 18%. r²SCAN's were 20 to 26% too small at three Ga, 43% at the one Zn, and up to 17% too large at three O. With semicore potentials, which we tried afterwards, its median miss was 18%. We found none at In or H, or in a film."], "members": [{"member": "cell 1, site 136, from a search of the whole cell, Zn 60 (3 O)", "note": "Its form is of a sort that in HSE06 is almost never as stable as charge +1, except in Ga-rich films with no In.", "r²SCAN": 26.9, "LAK": 27.6, "HSE06": 29.1}, {"member": "cell 1, site 154, Zn 70 (3 O)", "note": "Its form is shallow in r²SCAN, and may ionise in a larger cell. Its form leaves a lasting rearrangement of the film. Its form is of a sort that in HSE06 is almost never as stable as charge +1, except in Ga-rich films with no In.", "r²SCAN": 17.5, "LAK": 17.7, "HSE06": 17.3}, {"member": "cell 3, site 145, Zn 63 (3 O)", "note": "Its form leaves a lasting rearrangement of the film. Its form is of a sort that in HSE06 is almost never as stable as charge +1, except in Ga-rich films with no In.", "r²SCAN": 18.7, "LAK": 19.2, "HSE06": 19.7}, {"member": "cell 3, site 162, Zn 71 (3 O)", "note": "Its form leaves a lasting rearrangement of the film. Its form is of a sort that in HSE06 is almost never as stable as charge +1, except in Ga-rich films with no In.", "r²SCAN": 19.6, "LAK": 20.3, "HSE06": 20.3}, {"member": "cell 3, site 92, Zn 67 (3 O)", "note": "Its form leaves a lasting rearrangement of the film. Its form is of a sort that in HSE06 is almost never as stable as charge +1, except in Ga-rich films with no In.", "r²SCAN": 16.6, "LAK": 17.1, "HSE06": 17.4}, {"member": "cell 7, site 167, Zn 68 (3 O)", "note": "Its form leaves a lasting rearrangement of the film. Its form is of a sort that in HSE06 is almost never as stable as charge +1, except in Ga-rich films with no In.", "r²SCAN": 30.3, "LAK": 31.2, "HSE06": 31.3}, {"member": "cell 7, site 171, Zn 65 (3 O)", "note": "Its form leaves a lasting rearrangement of the film. Its form is of a sort that in HSE06 is almost never as stable as charge +1, except in Ga-rich films with no In.", "r²SCAN": 33.8, "LAK": 34.5, "HSE06": 34.6}, {"member": "cell 8, site 133, Zn 70 (3 O)", "note": "Its form leaves a lasting rearrangement of the film. Its form lies over another that a wider search found at its site. Its form is of a sort that in HSE06 is almost never as stable as charge +1, except in Ga-rich films with no In.", "r²SCAN": 22.4, "LAK": 23.4, "HSE06": 23.6}, {"member": "cell 8, site 161, Zn 71 (3 O)", "note": "Its form is of a sort that in HSE06 is almost never as stable as charge +1, except in Ga-rich films with no In.", "r²SCAN": 20.8, "LAK": 21.6, "HSE06": 22.2}], "agreement": {"margin": 0.2, "all methods": {"on_each_member's_sign": {"agree": 9, "disagree": 0}, "on_each_pair's_order": {"agree": 35, "disagree": 0, "too_close_to_tell": 1}}, "LAK against r²SCAN": {"on_each_member's_sign": {"agree": 9, "disagree": 0}, "on_each_pair's_order": {"agree": 36, "disagree": 0}, "mean_difference": 0.667, "mean_absolute_difference_as_percent_of_the_mean_size": 2.9, "mean_absolute_difference_in_changes_between_members_as_percent_of_their_mean_size": 4.0}, "HSE06 against r²SCAN": {"on_each_member's_sign": {"agree": 9, "disagree": 0}, "on_each_pair's_order": {"agree": 35, "disagree": 0, "too_close_to_tell": 1}, "mean_difference": 0.989, "mean_absolute_difference_as_percent_of_the_mean_size": 4.5, "mean_absolute_difference_in_changes_between_members_as_percent_of_their_mean_size": 10.0}}}, {"quantity": "the size of ⁶⁷Zn's C_Q at the nearest metal to an H on metal at charge −1, in MHz", "methods_and_checks": ["Plane-wave PAW DFT in VASP 6.6.1, with the potentials In_d, Ga_d_GW, Zn, O and H, at 450 eV, in a periodic amorphous cell of about 72 metal atoms, made self-consistent at the one k-point (¼, ¼, ¼). Each run begins with a rough one in PBEsol, which in a charged cell gives a BRMIX warning, as it starts from neutral atoms. Every run is a single point at a structure that r²SCAN relaxed in our DFT code, in a cell that a learned potential had quenched. A defect's structure is a minimum from a search about one site. It needn't be the lowest there, nor its charge the stable one. The cell has one defect for about 100 O, and a uniform background cancels any charge. Its O are matched to the perfect film's by the least movement, which also names any vacant site, and a distance from the defect is from the nearest of that site and its H. r²SCAN and LAK are meta-GGAs, and HSE06 is a screened hybrid. A quadrupole coupling, as NMR sees it, is C_Q = eQV_zz/h, where V_zz is the largest principal value in size of the electric field gradient at the nucleus, with the atoms at rest and no spin. η is that tensor's asymmetry, from 0 to 1, and near 1 the sign of C_Q means little. Q is 2.85783 for ²H, −25.58 for ¹⁷O, 772 for ¹¹⁵In, 107 for ⁷¹Ga and 122 for ⁶⁷Zn, in mb (Pyykkö, Mol. Phys. 116, 1328, 2018), the last good to 8%. The cores are frozen, so their polarisation is left out. The atoms described are any H, any hydroxyl's O, the nearest metal to any H on metal and, where electrons are trapped, the nearby metal or pair of metals whose spheres gain most s electrons in r²SCAN. Beside an H, those must also match the metals that hold the electrons in our DFT code. If that leaves no O or no metal, the most changed one is added, which is that within 4 Å whose 1s level the defect moves most, up or down. In, Ga and Zn count as bonded to O within 2.65, 2.35 and 2.5 Å, and to H within 2.45, 2.2 and 2.25, and H to O within 1.3. Against PySCF's r²SCAN with all electrons in 11 small molecules, the gradients at In, Ga and Zn were on average 10 to 12% too small with the usual potentials, and 2 to 4% with semicore ones, which free the next s and p shells. With either they were about 4% too small at O, and 3% too large at H. In four cells of amorphous InGaZnO₄, semicore potentials raised In's by 10%, Ga's by 9% and Zn's by 4%. No value here is corrected for that. In five defects' cells with the usual potentials, a cutoff of 600 eV or four k-points moved an element's in r²SCAN by under 1% on average. No larger cell was tried, and no second code has repeated a film. Against seven measured couplings of Zn, Ga and O in crystalline oxides and hydroxides, r²SCAN's median miss was 20%, which misses our bar of 15%, LAK's 20% and HSE06's 18%. r²SCAN's were 20 to 26% too small at three Ga, 43% at the one Zn, and up to 17% too large at three O. With semicore potentials, which we tried afterwards, its median miss was 18%. We found none at In or H, or in a film."], "members": [{"member": "cell 1, site 154, Zn 70 (3 O and 1 H)", "note": "Its form leaves a lasting rearrangement of the film. Its form is of a sort that usually isn't the lowest at this charge.", "r²SCAN": 18.4, "LAK": 18.7, "HSE06": 19.0}, {"note": "Its form is of a sort that usually isn't the lowest at this charge."}, {"member": "cell 6, site 129, Zn 70 (3 O and 1 H)", "note": "Its form is of a sort that usually isn't the lowest at this charge.", "r²SCAN": 14.2, "LAK": 14.3, "HSE06": 14.5}, {"member": "cell 6, site 141, Zn 61 (3 O and 1 H)", "note": "Its form is of a sort that usually isn't the lowest at this charge.", "r²SCAN": 9.2, "LAK": 9.1, "HSE06": 9.4}, {"member": "cell 7, site 171, Zn 65 (4 O and 1 H)", "note": "Its form is of a sort that usually isn't the lowest at this charge.", "r²SCAN": 19.2, "LAK": 19.6, "HSE06": 19.3}, {"member": "cell 8, site 132, Zn 70 (4 O and 1 H)", "note": "Its form is of a sort that usually isn't the lowest at this charge.", "r²SCAN": 20.1, "LAK": 20.6, "HSE06": 20.3}]}]}